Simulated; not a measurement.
{"material": "Fe in Cu at 450 K", "family": "solutes at the grain boundaries of a chip's metals", "design": {"metal": "Cu", "solute": "Fe", "kelvin": 450}, "subject": "A solute's segregation to high-angle grain boundaries of a metal", "method": "The DFT code: r²SCAN with PAW at 420 eV and Gaussian smearing of 0.2 eV, extrapolated to none, with spin where the host is Ni, and a starting spin on solutes that may keep one. One solute lies in a cube of 108 atoms, or at one of three high-angle boundaries in a periodic bicrystal of 88 to 100. The learned potential PET-OMat (or PET-MAD, for O and F in Ni) picks up to four sites at each, and DFT relaxes them. The boundaries' widths, the harmonic vibrations and the thermal expansion come from such a potential. White and Coghlan's isotherm combines the sites. Each energy is corrected, from DFT's stress, for the strain that the cell would release if the grain could swell or the boundary widen. The boundary's stiffness is the potential's.", "check_against_measurements": {"summary": "Fourteen pairs, eleven in Cu or Ni and one each in Al, Pt and Nb, were compared with tracer diffusion, Auger spectra, microanalysis and boundary energies (among them Divinski and co-workers' on Ag, Bi, Ge and Ni in Cu), whose methods can differ by 0.3 eV, and by 0.9 for Fe in Cu. The change between two solutes, which was tested only in Cu and Ni, was 0.28 eV off, against 0.46 for predicting no change (in Cu alone, 0.27 against 0.34), with 17 of 18 large changes in the right direction, and our values were on average 0.2 eV too strong, and up to 0.5, or 0.7 for Co in Nb, a metal that isn't offered because one of our boundaries in it is unsound. The measured values were about 0.6 of ours, so the error grows with the strength, and none stronger than −1.1 eV was checked outside Fe. In Fe, which isn't offered, ten pairs did worse than predicting no change (0.55 against 0.35). Six more pairs, whose measurements are probably only bounds, came out 0.2 to 0.7 eV stronger than those, and nothing checks a solute in Ag, the deepest site or the added volume. The clean boundaries' energies, which the reports print, failed a check against hot metals (0.92 J/m² in Cu, against 0.63).", "properties": {"free energy of segregation to the boundaries": {"bar": "missed, with an error in a change of 0.28 eV on the fourteen pairs that we picked after seeing the measurements and before calculating, which is just at the bar and beats the 0.46 of predicting no change, and of 0.47 eV, with 12 of 18 large changes in the right direction, under the rules as first written, where predicting no change gives 0.39", "least_change_taken_as_resolved": "0.55 eV"}}, "failed": {"a clean boundary's energy": "an error in a change of 0.60 in the logarithm, against a bar of 0.30 and 0.50 for predicting no change"}}, "limits": "Three ordered boundaries stand for a polycrystal's. The sites fill independently, so solutes neither attract nor repel one another, beyond their own images 7 to 10 Å away. Whether the solute would dissolve or precipitate isn't tested. A site is set aside if the boundary rebuilds around it and stays so without the solute. In the small cell one grain can slide about 1 Å towards a solute. Such sites are kept, and their number is rough. A solute with no preference comes out near −0.05 eV, since the sites that are counted can make several monolayers. A solute with spin starts from one state in each cell, and no lower one is sought. In test cells of non-magnetic metals, of which only Cu's had a grain boundary, other starts lowered none by more than 0.13 eV, except Co in Au (0.7 eV).", "values": [{"property": "volume that one dissolved atom adds", "value": 1.298, "unit": "Å³"}, {"property": "free energy of segregation to the boundaries", "value": -0.131, "unit": "eV"}, {"property": "segregation energy at the deepest site that was calculated", "value": -0.138, "unit": "eV"}], "free_energy_of_segregation_eV_by_kelvin": {"400": -0.127, "500": -0.135, "600": -0.144, "700": -0.154, "800": -0.165, "900": -0.175}, "report": "Cu is fcc here, with a = 3.577 Å and a bulk modulus of 163 GPa.\nIn the grain, Fe (in place of one Cu, 12 neighbours at 2.54 Å and the next at 3.58, +3.0 µB) changes the volume by +1.30 Å³, or +11% of one Cu atom's. The learned potential PET-OMat relaxed that cell, and r²SCAN relaxed it further.\nThe energy to move one Fe from the grain to each site, without vibrations, so that a negative one attracts it. The learned potential PET-OMat picked and first relaxed these sites, and r²SCAN in the DFT code relaxed them further wherever its forces asked for that. A site's number names a place in that clean boundary, and is the same for every solute in this metal. Its count can take in other sites that are nearly alike.\n  Σ5(210) tilt, clean 1.04 J/m² at 0 K:\n    -0.14 eV, counted as 14.0 sites/nm² (in place of one Cu, 0.1 Å from site 2, 11 neighbours at 2.47–2.67 Å and the next at 3.30, +3.1 µB)\n    -0.09 eV, counted as 14.0 sites/nm² (in place of one Cu, 0.0 Å from site 4, 12 neighbours at 2.46–2.65 Å and the next at 3.44, +3.0 µB)\n    -0.08 eV, counted as 14.0 sites/nm² (in place of one Cu, 0.0 Å from site 5, with like sites only 2.50 Å apart, 12 neighbours at 2.43–2.60 Å and the next at 3.52, +3.0 µB)\n    +0.39 eV, counted as 7.0 sites/nm² (interstitial, 11 neighbours at 2.29–2.86 Å and the next at 3.60, +2.9 µB)\n  Σ9(221) tilt, clean 0.86 J/m² at 0 K:\n    -0.06 eV, counted as 10.4 sites/nm² (in place of one Cu, 0.1 Å from site 3, with like sites only 2.53 Å apart, 11 neighbours at 2.36–2.94 Å and the next at 3.41, +3.0 µB)\n    -0.03 eV, counted as 20.8 sites/nm² (in place of one Cu, 0.0 Å from site 11, with like sites only 2.51 Å apart, 12 neighbours at 2.52–2.57 Å and the next at 3.51, +3.0 µB)\n    +0.02 eV, counted as 10.4 sites/nm² (in place of one Cu, 0.0 Å from site 7, with like sites only 2.47 Å apart, 11 neighbours at 2.48–2.64 Å and the next at 3.50, +3.0 µB)\n  Σ5(100) twist, clean 0.87 J/m² at 0 K:\n    -0.14 eV, counted as 6.3 sites/nm² (in place of one Cu, 0.0 Å from site 2, 12 neighbours at 2.61–2.66 Å and the next at 3.52, +3.1 µB)\n    -0.06 eV, counted as 31.3 sites/nm² (in place of one Cu, 0.0 Å from site 3, with like sites only 2.49 Å apart, 12 neighbours at 2.48–2.64 Å and the next at 3.52, +3.0 µB)\n    -0.06 eV, counted as 25.0 sites/nm² (in place of one Cu, 0.1 Å from site 1, with like sites only 2.35 Å apart, 10 neighbours at 2.35–2.64 Å and the next at 3.06, +3.0 µB)\nTo the three boundaries together, at 450 K and a quarter of a monolayer, the free energy of segregation is -0.13 eV. It would be -0.13 without the vibrations and thermal expansion, which are the learned potential's, on the structures that it relaxed.", "cells": [{"cell": "clean grain", "dft_version": "0.2.0", "k_mesh": [6, 6, 6], "energy_eV": -716173.368090774, "stress_GPa": [[-0.0239, 0.0, -0.0], [0.0, -0.0239, -0.0], [-0.0, -0.0, -0.0239]], "total_site_moment_bohr_magnetons": 0.0, "start_made_by": "the ideal lattice", "start_angstrom": {"symbols": ["Cu", "Cu", "Cu", "Cu", "Cu", "Cu", "Cu", "Cu", "Cu", "Cu", "Cu", "Cu", "Cu", "Cu", "Cu", "Cu", "Cu", "Cu", "Cu", "Cu", "Cu", "Cu", "Cu", "Cu", "Cu", "Cu", "Cu", "Cu", "Cu", "Cu", "Cu", "Cu", "Cu", "Cu", "Cu", "Cu", "Cu", "Cu", "Cu", "Cu", "Cu", "Cu", "Cu", "Cu", "Cu", "Cu", "Cu", "Cu", "Cu", "Cu", "Cu", "Cu", "Cu", "Cu", "Cu", "Cu", "Cu", "Cu", "Cu", "Cu", "Cu", "Cu", "Cu", "Cu", "Cu", "Cu", "Cu", "Cu", "Cu", "Cu", "Cu", "Cu", "Cu", "Cu", "Cu", "Cu", "Cu", "Cu", "Cu", "Cu", "Cu", "Cu", "Cu", "Cu", "Cu", "Cu", "Cu", "Cu", "Cu", "Cu", "Cu", "Cu", "Cu", "Cu", "Cu", "Cu", "Cu", "Cu", "Cu", "Cu", "Cu", "Cu", "Cu", "Cu", "Cu", "Cu", "Cu", "Cu"], "cell": [[10.7304, 0.0, 0.0], [0.0, 10.7304, 0.0], [0.0, 0.0, 10.7304]], "positions": [[0.0, 0.0, 0.0], [0.0, 1.7884, 1.7884], [1.7884, 0.0, 1.7884], [1.7884, 1.7884, 0.0], [0.0, 0.0, 3.5768], [0.0, 1.7884, 5.3652], [1.7884, 0.0, 5.3652], [1.7884, 1.7884, 3.5768], [0.0, 0.0, 7.1536], [0.0, 1.7884, 8.942], [1.7884, 0.0, 8.942], [1.7884, 1.7884, 7.1536], [0.0, 3.5768, 0.0], [0.0, 5.3652, 1.7884], [1.7884, 3.5768, 1.7884], [1.7884, 5.3652, 0.0], [0.0, 3.5768, 3.5768], [0.0, 5.3652, 5.3652], [1.7884, 3.5768, 5.3652], [1.7884, 5.3652, 3.5768], [0.0, 3.5768, 7.1536], [0.0, 5.3652, 8.942], [1.7884, 3.5768, 8.942], [1.7884, 5.3652, 7.1536], [0.0, 7.1536, 0.0], [0.0, 8.942, 1.7884], [1.7884, 7.1536, 1.7884], [1.7884, 8.942, 0.0], [0.0, 7.1536, 3.5768], [0.0, 8.942, 5.3652], [1.7884, 7.1536, 5.3652], [1.7884, 8.942, 3.5768], [0.0, 7.1536, 7.1536], [0.0, 8.942, 8.942], [1.7884, 7.1536, 8.942], [1.7884, 8.942, 7.1536], [3.5768, 0.0, 0.0], [3.5768, 1.7884, 1.7884], [5.3652, 0.0, 1.7884], [5.3652, 1.7884, 0.0], [3.5768, 0.0, 3.5768], [3.5768, 1.7884, 5.3652], [5.3652, 0.0, 5.3652], [5.3652, 1.7884, 3.5768], [3.5768, 0.0, 7.1536], [3.5768, 1.7884, 8.942], [5.3652, 0.0, 8.942], [5.3652, 1.7884, 7.1536], [3.5768, 3.5768, 0.0], [3.5768, 5.3652, 1.7884], [5.3652, 3.5768, 1.7884], [5.3652, 5.3652, 0.0], [3.5768, 3.5768, 3.5768], [3.5768, 5.3652, 5.3652], [5.3652, 3.5768, 5.3652], [5.3652, 5.3652, 3.5768], [3.5768, 3.5768, 7.1536], [3.5768, 5.3652, 8.942], [5.3652, 3.5768, 8.942], [5.3652, 5.3652, 7.1536], [3.5768, 7.1536, 0.0], [3.5768, 8.942, 1.7884], [5.3652, 7.1536, 1.7884], [5.3652, 8.942, 0.0], [3.5768, 7.1536, 3.5768], [3.5768, 8.942, 5.3652], [5.3652, 7.1536, 5.3652], [5.3652, 8.942, 3.5768], [3.5768, 7.1536, 7.1536], [3.5768, 8.942, 8.942], [5.3652, 7.1536, 8.942], [5.3652, 8.942, 7.1536], [7.1536, 0.0, 0.0], [7.1536, 1.7884, 1.7884], [8.942, 0.0, 1.7884], [8.942, 1.7884, 0.0], [7.1536, 0.0, 3.5768], [7.1536, 1.7884, 5.3652], [8.942, 0.0, 5.3652], [8.942, 1.7884, 3.5768], [7.1536, 0.0, 7.1536], [7.1536, 1.7884, 8.942], [8.942, 0.0, 8.942], [8.942, 1.7884, 7.1536], [7.1536, 3.5768, 0.0], [7.1536, 5.3652, 1.7884], [8.942, 3.5768, 1.7884], [8.942, 5.3652, 0.0], [7.1536, 3.5768, 3.5768], [7.1536, 5.3652, 5.3652], [8.942, 3.5768, 5.3652], [8.942, 5.3652, 3.5768], [7.1536, 3.5768, 7.1536], [7.1536, 5.3652, 8.942], [8.942, 3.5768, 8.942], [8.942, 5.3652, 7.1536], [7.1536, 7.1536, 0.0], [7.1536, 8.942, 1.7884], [8.942, 7.1536, 1.7884], [8.942, 8.942, 0.0], [7.1536, 7.1536, 3.5768], [7.1536, 8.942, 5.3652], [8.942, 7.1536, 5.3652], [8.942, 8.942, 3.5768], [7.1536, 7.1536, 7.1536], [7.1536, 8.942, 8.942], [8.942, 7.1536, 8.942], [8.942, 8.942, 7.1536]]}, "relaxed_by_dft_angstrom": {"symbols": ["Cu", "Cu", "Cu", "Cu", "Cu", "Cu", "Cu", "Cu", "Cu", "Cu", "Cu", "Cu", "Cu", "Cu", "Cu", "Cu", "Cu", "Cu", "Cu", "Cu", "Cu", "Cu", "Cu", "Cu", "Cu", "Cu", "Cu", "Cu", "Cu", "Cu", "Cu", "Cu", "Cu", "Cu", "Cu", "Cu", "Cu", "Cu", "Cu", "Cu", "Cu", "Cu", "Cu", "Cu", "Cu", "Cu", "Cu", "Cu", "Cu", "Cu", "Cu", "Cu", "Cu", "Cu", "Cu", "Cu", "Cu", "Cu", "Cu", "Cu", "Cu", "Cu", "Cu", "Cu", "Cu", "Cu", "Cu", "Cu", "Cu", "Cu", "Cu", "Cu", "Cu", "Cu", "Cu", "Cu", "Cu", "Cu", "Cu", "Cu", "Cu", "Cu", "Cu", "Cu", "Cu", "Cu", "Cu", "Cu", "Cu", "Cu", "Cu", "Cu", "Cu", "Cu", "Cu", "Cu", "Cu", "Cu", "Cu", "Cu", "Cu", "Cu", "Cu", "Cu", "Cu", "Cu", "Cu", "Cu"], "cell": [[10.7304, 0.0, 0.0], [0.0, 10.7304, 0.0], [0.0, 0.0, 10.7304]], "positions": [[-0.0, -0.0, -0.0], [-0.0, 1.7884, 1.7884], [1.7884, -0.0, 1.7884], [1.7884, 1.7884, -0.0], [-0.0, -0.0, 3.5768], [-0.0, 1.7884, 5.3652], [1.7884, -0.0, 5.3652], [1.7884, 1.7884, 3.5768], [-0.0, -0.0, 7.1536], [-0.0, 1.7884, 8.942], [1.7884, -0.0, 8.942], [1.7884, 1.7884, 7.1536], [-0.0, 3.5768, -0.0], [-0.0, 5.3652, 1.7884], [1.7884, 3.5768, 1.7884], [1.7884, 5.3652, -0.0], [-0.0, 3.5768, 3.5768], [-0.0, 5.3652, 5.3652], [1.7884, 3.5768, 5.3652], [1.7884, 5.3652, 3.5768], [-0.0, 3.5768, 7.1536], [-0.0, 5.3652, 8.942], [1.7884, 3.5768, 8.942], [1.7884, 5.3652, 7.1536], [-0.0, 7.1536, -0.0], [-0.0, 8.942, 1.7884], [1.7884, 7.1536, 1.7884], [1.7884, 8.942, -0.0], [-0.0, 7.1536, 3.5768], [-0.0, 8.942, 5.3652], [1.7884, 7.1536, 5.3652], [1.7884, 8.942, 3.5768], [-0.0, 7.1536, 7.1536], [-0.0, 8.942, 8.942], [1.7884, 7.1536, 8.942], [1.7884, 8.942, 7.1536], [3.5768, -0.0, -0.0], [3.5768, 1.7884, 1.7884], [5.3652, -0.0, 1.7884], [5.3652, 1.7884, -0.0], [3.5768, -0.0, 3.5768], [3.5768, 1.7884, 5.3652], [5.3652, -0.0, 5.3652], [5.3652, 1.7884, 3.5768], [3.5768, -0.0, 7.1536], [3.5768, 1.7884, 8.942], [5.3652, -0.0, 8.942], [5.3652, 1.7884, 7.1536], [3.5768, 3.5768, -0.0], [3.5768, 5.3652, 1.7884], [5.3652, 3.5768, 1.7884], [5.3652, 5.3652, -0.0], [3.5768, 3.5768, 3.5768], [3.5768, 5.3652, 5.3652], [5.3652, 3.5768, 5.3652], [5.3652, 5.3652, 3.5768], [3.5768, 3.5768, 7.1536], [3.5768, 5.3652, 8.942], [5.3652, 3.5768, 8.942], [5.3652, 5.3652, 7.1536], [3.5768, 7.1536, -0.0], [3.5768, 8.942, 1.7884], [5.3652, 7.1536, 1.7884], [5.3652, 8.942, -0.0], [3.5768, 7.1536, 3.5768], [3.5768, 8.942, 5.3652], [5.3652, 7.1536, 5.3652], [5.3652, 8.942, 3.5768], [3.5768, 7.1536, 7.1536], [3.5768, 8.942, 8.942], [5.3652, 7.1536, 8.942], [5.3652, 8.942, 7.1536], [7.1536, -0.0, -0.0], [7.1536, 1.7884, 1.7884], [8.942, -0.0, 1.7884], [8.942, 1.7884, -0.0], [7.1536, -0.0, 3.5768], [7.1536, 1.7884, 5.3652], [8.942, -0.0, 5.3652], [8.942, 1.7884, 3.5768], [7.1536, -0.0, 7.1536], [7.1536, 1.7884, 8.942], [8.942, -0.0, 8.942], [8.942, 1.7884, 7.1536], [7.1536, 3.5768, -0.0], [7.1536, 5.3652, 1.7884], [8.942, 3.5768, 1.7884], [8.942, 5.3652, -0.0], [7.1536, 3.5768, 3.5768], [7.1536, 5.3652, 5.3652], [8.942, 3.5768, 5.3652], [8.942, 5.3652, 3.5768], [7.1536, 3.5768, 7.1536], [7.1536, 5.3652, 8.942], [8.942, 3.5768, 8.942], [8.942, 5.3652, 7.1536], [7.1536, 7.1536, -0.0], [7.1536, 8.942, 1.7884], [8.942, 7.1536, 1.7884], [8.942, 8.942, -0.0], [7.1536, 7.1536, 3.5768], [7.1536, 8.942, 5.3652], [8.942, 7.1536, 5.3652], [8.942, 8.942, 3.5768], [7.1536, 7.1536, 7.1536], [7.1536, 8.942, 8.942], [8.942, 7.1536, 8.942], [8.942, 8.942, 7.1536]]}}, {"cell": "grain with one Fe", "site": "in place of one Cu, 12 neighbours at 2.54 Å and the next at 3.58, +3.0 µB", "energy_from_the_grain_eV": 0.0, "dft_version": "0.2.0", "k_mesh": [6, 6, 6], "energy_eV": -714027.300474212, "stress_GPa": [[-0.1954, -0.0, -0.0], [-0.0, -0.1954, 0.0], [-0.0, 0.0, -0.1954]], "total_site_moment_bohr_magnetons": 3.15, "start_made_by": "relaxation in the learned potential PET-OMat", "start_angstrom": {"symbols": ["Fe", "Cu", "Cu", "Cu", "Cu", "Cu", "Cu", "Cu", "Cu", "Cu", "Cu", "Cu", "Cu", "Cu", "Cu", "Cu", "Cu", "Cu", "Cu", "Cu", "Cu", "Cu", "Cu", "Cu", "Cu", "Cu", "Cu", "Cu", "Cu", "Cu", "Cu", "Cu", "Cu", "Cu", "Cu", "Cu", "Cu", "Cu", "Cu", "Cu", "Cu", "Cu", "Cu", "Cu", "Cu", "Cu", "Cu", "Cu", "Cu", "Cu", "Cu", "Cu", "Cu", "Cu", "Cu", "Cu", "Cu", "Cu", "Cu", "Cu", "Cu", "Cu", "Cu", "Cu", "Cu", "Cu", "Cu", "Cu", "Cu", "Cu", "Cu", "Cu", "Cu", "Cu", "Cu", "Cu", "Cu", "Cu", "Cu", "Cu", "Cu", "Cu", "Cu", "Cu", "Cu", "Cu", "Cu", "Cu", "Cu", "Cu", "Cu", "Cu", "Cu", "Cu", "Cu", "Cu", "Cu", "Cu", "Cu", "Cu", "Cu", "Cu", "Cu", "Cu", "Cu", "Cu", "Cu", "Cu"], "cell": [[10.7304, 0.0, 0.0], [0.0, 10.7304, 0.0], [0.0, 0.0, 10.7304]], "positions": [[0.001142, 0.002503, 0.005775], [0.001142, 1.78946, 1.792732], [1.788098, 0.002503, 1.792732], [1.788098, 1.78946, 0.005775], [0.001142, 0.002503, 3.581512], [0.001142, 1.790661, 5.370975], [1.789299, 0.002503, 5.370975], [1.78964, 1.791001, 3.582826], [0.001142, 0.002503, 7.160438], [0.001142, 1.78946, 8.949218], [1.788098, 0.002503, 8.949218], [1.78964, 1.791001, 7.159124], [0.001142, 3.57824, 0.005775], [0.001142, 5.367703, 1.793933], [1.78964, 3.579554, 1.794273], [1.789299, 5.367703, 0.005775], [0.001142, 3.580436, 3.583708], [0.001142, 5.367703, 5.370975], [1.789558, 3.579396, 5.370975], [1.789558, 5.367703, 3.582668], [0.001142, 3.580436, 7.158242], [0.001142, 5.367703, 8.948017], [1.78964, 3.579554, 8.947677], [1.789558, 5.367703, 7.159282], [0.001142, 7.157166, 0.005775], [0.001142, 8.945946, 1.792732], [1.78964, 7.155852, 1.794273], [1.788098, 8.945946, 0.005775], [0.001142, 7.15497, 3.583708], [0.001142, 8.944745, 5.370975], [1.789558, 7.15601, 5.370975], [1.78964, 8.944405, 3.582826], [0.001142, 7.15497, 7.158242], [0.001142, 8.945946, 8.949218], [1.78964, 7.155852, 8.947677], [1.78964, 8.944405, 7.159124], [3.576879, 0.002503, 0.005775], [3.578192, 1.791001, 1.794273], [5.366342, 0.002503, 1.793933], [5.366342, 1.790661, 0.005775], [3.579075, 0.002503, 3.583708], [3.578035, 1.790919, 5.370975], [5.366342, 0.002503, 5.370975], [5.366342, 1.790919, 3.582668], [3.579075, 0.002503, 7.158242], [3.578192, 1.791001, 8.947677], [5.366342, 0.002503, 8.948017], [5.366342, 1.790919, 7.159282], [3.579075, 3.580436, 0.005775], [3.578035, 5.367703, 1.794191], [5.366342, 3.579396, 1.794191], [5.366342, 5.367703, 0.005775], [3.578211, 3.579573, 3.582845], [3.578031, 5.367703, 5.370975], [5.366342, 3.579392, 5.370975], [5.366342, 5.367703, 3.582664], [3.578211, 3.579573, 7.159105], [3.578035, 5.367703, 8.947759], [5.366342, 3.579396, 8.947759], [5.366342, 5.367703, 7.159286], [3.579075, 7.15497, 0.005775], [3.578192, 8.944405, 1.794273], [5.366342, 7.15601, 1.794191], [5.366342, 8.944745, 0.005775], [3.578211, 7.155833, 3.582845], [3.578035, 8.944487, 5.370975], [5.366342, 7.156014, 5.370975], [5.366342, 8.944487, 3.582668], [3.578211, 7.155833, 7.159105], [3.578192, 8.944405, 8.947677], [5.366342, 7.15601, 8.947759], [5.366342, 8.944487, 7.159282], [7.155804, 0.002503, 0.005775], [7.154491, 1.791001, 1.794273], [8.944585, 0.002503, 1.792732], [8.944585, 1.78946, 0.005775], [7.153609, 0.002503, 3.583708], [7.154649, 1.790919, 5.370975], [8.943384, 0.002503, 5.370975], [8.943043, 1.791001, 3.582826], [7.153609, 0.002503, 7.158242], [7.154491, 1.791001, 8.947677], [8.944585, 0.002503, 8.949218], [8.943043, 1.791001, 7.159124], [7.153609, 3.580436, 0.005775], [7.154649, 5.367703, 1.794191], [8.943043, 3.579554, 1.794273], [8.943384, 5.367703, 0.005775], [7.154472, 3.579573, 3.582845], [7.154653, 5.367703, 5.370975], [8.943125, 3.579396, 5.370975], [8.943125, 5.367703, 3.582668], [7.154472, 3.579573, 7.159105], [7.154649, 5.367703, 8.947759], [8.943043, 3.579554, 8.947677], [8.943125, 5.367703, 7.159282], [7.153609, 7.15497, 0.005775], [7.154491, 8.944405, 1.794273], [8.943043, 7.155852, 1.794273], [8.944585, 8.945946, 0.005775], [7.154472, 7.155833, 3.582845], [7.154649, 8.944487, 5.370975], [8.943125, 7.15601, 5.370975], [8.943043, 8.944405, 3.582826], [7.154472, 7.155833, 7.159105], [7.154491, 8.944405, 8.947677], [8.943043, 7.155852, 8.947677], [8.943043, 8.944405, 7.159124]]}, "relaxed_by_dft_angstrom": {"symbols": ["Fe", "Cu", "Cu", "Cu", "Cu", "Cu", "Cu", "Cu", "Cu", "Cu", "Cu", "Cu", "Cu", "Cu", "Cu", "Cu", "Cu", "Cu", "Cu", "Cu", "Cu", "Cu", "Cu", "Cu", "Cu", "Cu", "Cu", "Cu", "Cu", "Cu", "Cu", "Cu", "Cu", "Cu", "Cu", "Cu", "Cu", "Cu", "Cu", "Cu", "Cu", "Cu", "Cu", "Cu", "Cu", "Cu", "Cu", "Cu", "Cu", "Cu", "Cu", "Cu", "Cu", "Cu", "Cu", "Cu", "Cu", "Cu", "Cu", "Cu", "Cu", "Cu", "Cu", "Cu", "Cu", "Cu", "Cu", "Cu", "Cu", "Cu", "Cu", "Cu", "Cu", "Cu", "Cu", "Cu", "Cu", "Cu", "Cu", "Cu", "Cu", "Cu", "Cu", "Cu", "Cu", "Cu", "Cu", "Cu", "Cu", "Cu", "Cu", "Cu", "Cu", "Cu", "Cu", "Cu", "Cu", "Cu", "Cu", "Cu", "Cu", "Cu", "Cu", "Cu", "Cu", "Cu", "Cu", "Cu"], "cell": [[10.7304, 0.0, 0.0], [0.0, 10.7304, 0.0], [0.0, 0.0, 10.7304]], "positions": [[0.001142, 0.002503, 0.005775], [0.001142, 1.796778, 1.80005], [1.795417, 0.002503, 1.80005], [1.795417, 1.796778, 0.005775], [0.001142, 0.002503, 3.5846], [0.001142, 1.79151, 5.370975], [1.790148, 0.002503, 5.370975], [1.790861, 1.792222, 3.584964], [0.001142, 0.002503, 7.15735], [0.001142, 1.796778, 8.9419], [1.795417, 0.002503, 8.9419], [1.790861, 1.792222, 7.156986], [0.001142, 3.581328, 0.005775], [0.001142, 5.367703, 1.794782], [1.790861, 3.581692, 1.795494], [1.790148, 5.367703, 0.005775], [0.001142, 3.582778, 3.58605], [0.001142, 5.367703, 5.370975], [1.790494, 3.580126, 5.370975], [1.790494, 5.367703, 3.583398], [0.001142, 3.582778, 7.1559], [0.001142, 5.367703, 8.947168], [1.790861, 3.581692, 8.946456], [1.790494, 5.367703, 7.158552], [0.001142, 7.154078, 0.005775], [0.001142, 8.938628, 1.80005], [1.790861, 7.153714, 1.795494], [1.795417, 8.938628, 0.005775], [0.001142, 7.152628, 3.58605], [0.001142, 8.943896, 5.370975], [1.790494, 7.15528, 5.370975], [1.790861, 8.943184, 3.584964], [0.001142, 7.152628, 7.1559], [0.001142, 8.938628, 8.9419], [1.790861, 7.153714, 8.946456], [1.790861, 8.943184, 7.156986], [3.579967, 0.002503, 0.005775], [3.580331, 1.792222, 1.795494], [5.366342, 0.002503, 1.794782], [5.366342, 1.79151, 0.005775], [3.581417, 0.002503, 3.58605], [3.578765, 1.791855, 5.370975], [5.366342, 0.002503, 5.370975], [5.366342, 1.791855, 3.583398], [3.581417, 0.002503, 7.1559], [3.580331, 1.792222, 8.946456], [5.366342, 0.002503, 8.947168], [5.366342, 1.791855, 7.158552], [3.581417, 3.582778, 0.005775], [3.578765, 5.367703, 1.795127], [5.366342, 3.580126, 1.795127], [5.366342, 5.367703, 0.005775], [3.578486, 3.579847, 3.583119], [3.578697, 5.367703, 5.370975], [5.366342, 3.580058, 5.370975], [5.366342, 5.367703, 3.58333], [3.578486, 3.579847, 7.158831], [3.578765, 5.367703, 8.946823], [5.366342, 3.580126, 8.946823], [5.366342, 5.367703, 7.15862], [3.581417, 7.152628, 0.005775], [3.580331, 8.943184, 1.795494], [5.366342, 7.15528, 1.795127], [5.366342, 8.943896, 0.005775], [3.578486, 7.155559, 3.583119], [3.578765, 8.943551, 5.370975], [5.366342, 7.155348, 5.370975], [5.366342, 8.943551, 3.583398], [3.578486, 7.155559, 7.158831], [3.580331, 8.943184, 8.946456], [5.366342, 7.15528, 8.946823], [5.366342, 8.943551, 7.158552], [7.152717, 0.002503, 0.005775], [7.152352, 1.792222, 1.795494], [8.937267, 0.002503, 1.80005], [8.937267, 1.796778, 0.005775], [7.151267, 0.002503, 3.58605], [7.153919, 1.791855, 5.370975], [8.942535, 0.002503, 5.370975], [8.941823, 1.792222, 3.584964], [7.151267, 0.002503, 7.1559], [7.152352, 1.792222, 8.946456], [8.937267, 0.002503, 8.9419], [8.941823, 1.792222, 7.156986], [7.151267, 3.582778, 0.005775], [7.153919, 5.367703, 1.795127], [8.941823, 3.581692, 1.795494], [8.942535, 5.367703, 0.005775], [7.154197, 3.579847, 3.583119], [7.153987, 5.367703, 5.370975], [8.94219, 3.580126, 5.370975], [8.94219, 5.367703, 3.583398], [7.154197, 3.579847, 7.158831], [7.153919, 5.367703, 8.946823], [8.941823, 3.581692, 8.946456], [8.94219, 5.367703, 7.158552], [7.151267, 7.152628, 0.005775], [7.152352, 8.943184, 1.795494], [8.941823, 7.153714, 1.795494], [8.937267, 8.938628, 0.005775], [7.154197, 7.155559, 3.583119], [7.153919, 8.943551, 5.370975], [8.94219, 7.15528, 5.370975], [8.941823, 8.943184, 3.584964], [7.154197, 7.155559, 7.158831], [7.152352, 8.943184, 8.946456], [8.941823, 7.153714, 8.946456], [8.941823, 8.943184, 7.156986]]}}, {"cell": "clean Σ5(210) tilt boundary", "dft_version": "0.2.0", "k_mesh": [5, 4, 2], "energy_eV": -583541.2245810655, "stress_GPa": [[1.6863, 0.0022, -0.0422], [0.0022, 2.2322, -0.0148], [-0.0422, -0.0148, 0.4077]], "total_site_moment_bohr_magnetons": 0.0, "start_made_by": "relaxation in the learned potential PET-OMat", "start_angstrom": {"symbols": ["Cu", "Cu", "Cu", "Cu", "Cu", "Cu", "Cu", "Cu", "Cu", "Cu", "Cu", "Cu", "Cu", "Cu", "Cu", "Cu", "Cu", "Cu", "Cu", "Cu", "Cu", "Cu", "Cu", "Cu", "Cu", "Cu", "Cu", "Cu", "Cu", "Cu", "Cu", "Cu", "Cu", "Cu", "Cu", "Cu", "Cu", "Cu", "Cu", "Cu", "Cu", "Cu", "Cu", "Cu", "Cu", "Cu", "Cu", "Cu", "Cu", "Cu", "Cu", "Cu", "Cu", "Cu", "Cu", "Cu", "Cu", "Cu", "Cu", "Cu", "Cu", "Cu", "Cu", "Cu", "Cu", "Cu", "Cu", "Cu", "Cu", "Cu", "Cu", "Cu", "Cu", "Cu", "Cu", "Cu", "Cu", "Cu", "Cu", "Cu", "Cu", "Cu", "Cu", "Cu", "Cu", "Cu", "Cu", "Cu"], "cell": [[7.1536, 0.0, 0.0], [0.0, 7.997968, -0.0], [1.758593, 0.866447, 18.300013]], "positions": [[3.562939, 0.94351, 14.136372], [5.345896, 2.512504, 15.267033], [3.558247, 4.099285, 15.811182], [3.557075, 1.659672, 16.693875], [5.344671, 3.305756, 17.542357], [7.162472, 0.019972, 0.011272], [1.796867, 1.599619, 0.7802], [3.584463, 3.245703, 1.628682], [3.583291, 0.806091, 2.511375], [1.795642, 2.392871, 3.055524], [1.790199, 7.960849, 4.186185], [5.35631, 2.478692, 12.999108], [3.5673, 4.066663, 12.468196], [3.568505, 1.630725, 11.571535], [5.35801, 3.269943, 10.727348], [1.781552, 0.850951, 9.980081], [3.570769, 2.452688, 9.161279], [5.359986, 4.054424, 8.342476], [1.783528, 1.635432, 7.595209], [3.573033, 3.27465, 6.751022], [3.574239, 0.838712, 5.854361], [1.785228, 2.426683, 5.32345], [5.351339, 4.942494, 14.136372], [7.134296, 6.511488, 15.267033], [5.346647, 8.098268, 15.811182], [5.345475, 5.658656, 16.693875], [7.133071, 7.30474, 17.542357], [1.797272, 4.018956, 0.011272], [3.585267, 5.598603, 0.7802], [5.372863, 7.244687, 1.628682], [5.371691, 4.805074, 2.511375], [3.584042, 6.391855, 3.055524], [3.578599, 3.961865, 4.186185], [7.14471, 6.477676, 12.999108], [5.3557, 8.065647, 12.468196], [5.356905, 5.629709, 11.571535], [7.14641, 7.268927, 10.727348], [3.569952, 4.849935, 9.980081], [5.359169, 6.451671, 9.161279], [7.148386, 8.053408, 8.342476], [3.571928, 5.634416, 7.595209], [5.361433, 7.273634, 6.751022], [5.362639, 4.837696, 5.854361], [3.573628, 6.425667, 5.32345], [7.139739, 0.94351, 14.136372], [1.769096, 2.512504, 15.267033], [7.135047, 4.099285, 15.811182], [7.133875, 1.659672, 16.693875], [1.767871, 3.305756, 17.542357], [3.585672, 0.019972, 0.011272], [5.373667, 1.599619, 0.7802], [7.161263, 3.245703, 1.628682], [7.160091, 0.806091, 2.511375], [5.372442, 2.392871, 3.055524], [5.366999, 7.960849, 4.186185], [1.77951, 2.478692, 12.999108], [7.1441, 4.066663, 12.468196], [7.145305, 1.630725, 11.571535], [1.78121, 3.269943, 10.727348], [5.358352, 0.850951, 9.980081], [7.147569, 2.452688, 9.161279], [1.783186, 4.054424, 8.342476], [5.360328, 1.635432, 7.595209], [7.149833, 3.27465, 6.751022], [7.151039, 0.838712, 5.854361], [5.362028, 2.426683, 5.32345], [1.774539, 4.942494, 14.136372], [3.557496, 6.511488, 15.267033], [1.769847, 8.098268, 15.811182], [1.768675, 5.658656, 16.693875], [3.556271, 7.30474, 17.542357], [5.374072, 4.018956, 0.011272], [7.162067, 5.598603, 0.7802], [1.796063, 7.244687, 1.628682], [1.794891, 4.805074, 2.511375], [7.160842, 6.391855, 3.055524], [7.155399, 3.961865, 4.186185], [3.56791, 6.477676, 12.999108], [1.7789, 8.065647, 12.468196], [1.780105, 5.629709, 11.571535], [3.56961, 7.268927, 10.727348], [7.146752, 4.849935, 9.980081], [1.782369, 6.451671, 9.161279], [3.571586, 8.053408, 8.342476], [7.148728, 5.634416, 7.595209], [1.784633, 7.273634, 6.751022], [1.785839, 4.837696, 5.854361], [7.150428, 6.425667, 5.32345]]}, "relaxed_by_dft_angstrom": {"symbols": ["Cu", "Cu", "Cu", "Cu", "Cu", "Cu", "Cu", "Cu", "Cu", "Cu", "Cu", "Cu", "Cu", "Cu", "Cu", "Cu", "Cu", "Cu", "Cu", "Cu", "Cu", "Cu", "Cu", "Cu", "Cu", "Cu", "Cu", "Cu", "Cu", "Cu", "Cu", "Cu", "Cu", "Cu", "Cu", "Cu", "Cu", "Cu", "Cu", "Cu", "Cu", "Cu", "Cu", "Cu", "Cu", "Cu", "Cu", "Cu", "Cu", "Cu", "Cu", "Cu", "Cu", "Cu", "Cu", "Cu", "Cu", "Cu", "Cu", "Cu", "Cu", "Cu", "Cu", "Cu", "Cu", "Cu", "Cu", "Cu", "Cu", "Cu", "Cu", "Cu", "Cu", "Cu", "Cu", "Cu", "Cu", "Cu", "Cu", "Cu", "Cu", "Cu", "Cu", "Cu", "Cu", "Cu", "Cu", "Cu"], "cell": [[7.1536, 0.0, 0.0], [0.0, 7.997968, 0.0], [1.758593, 0.866447, 18.300013]], "positions": [[3.562939, 0.94351, 14.136372], [5.345896, 2.512504, 15.267033], [3.558247, 4.099284, 15.811182], [3.557075, 1.659672, 16.693875], [5.344671, 3.305756, 17.542357], [7.162473, 0.019972, 0.011272], [1.796867, 1.599619, 0.7802], [3.584463, 3.245703, 1.628682], [3.583291, 0.806091, 2.511375], [1.795642, 2.392871, 3.055524], [1.790199, 7.960849, 4.186185], [5.35631, 2.478692, 12.999108], [3.5673, 4.066663, 12.468196], [3.568505, 1.630725, 11.571535], [5.35801, 3.269943, 10.727348], [1.781552, 0.850951, 9.980081], [3.570769, 2.452687, 9.161279], [5.359986, 4.054424, 8.342476], [1.783528, 1.635432, 7.595209], [3.573033, 3.27465, 6.751022], [3.574239, 0.838712, 5.854361], [1.785228, 2.426683, 5.32345], [5.351339, 4.942494, 14.136372], [7.134296, 6.511488, 15.267033], [5.346647, 8.098268, 15.811182], [5.345475, 5.658656, 16.693875], [7.133071, 7.30474, 17.542357], [1.797273, 4.018956, 0.011272], [3.585267, 5.598603, 0.7802], [5.372863, 7.244687, 1.628682], [5.371691, 4.805075, 2.511375], [3.584042, 6.391855, 3.055524], [3.578599, 3.961865, 4.186185], [7.14471, 6.477676, 12.999108], [5.3557, 8.065647, 12.468196], [5.356905, 5.629709, 11.571535], [7.14641, 7.268927, 10.727348], [3.569952, 4.849935, 9.980081], [5.359169, 6.451672, 9.161279], [7.148386, 8.053408, 8.342476], [3.571928, 5.634416, 7.595209], [5.361433, 7.273634, 6.751022], [5.362639, 4.837696, 5.854361], [3.573628, 6.425667, 5.32345], [7.139739, 0.94351, 14.136372], [1.769096, 2.512504, 15.267033], [7.135047, 4.099284, 15.811182], [7.133875, 1.659672, 16.693875], [1.767871, 3.305756, 17.542357], [3.585673, 0.019972, 0.011272], [5.373667, 1.599619, 0.7802], [7.161263, 3.245703, 1.628682], [7.160091, 0.806091, 2.511375], [5.372442, 2.392871, 3.055524], [5.366999, 7.960849, 4.186185], [1.77951, 2.478692, 12.999108], [7.1441, 4.066663, 12.468196], [7.145305, 1.630725, 11.571535], [1.78121, 3.269943, 10.727348], [5.358352, 0.850951, 9.980081], [7.147569, 2.452687, 9.161279], [1.783186, 4.054424, 8.342476], [5.360328, 1.635432, 7.595209], [7.149833, 3.27465, 6.751022], [7.151039, 0.838712, 5.854361], [5.362028, 2.426683, 5.32345], [1.774539, 4.942494, 14.136372], [3.557496, 6.511488, 15.267033], [1.769847, 8.098268, 15.811182], [1.768675, 5.658656, 16.693875], [3.556271, 7.30474, 17.542357], [5.374073, 4.018956, 0.011272], [7.162067, 5.598603, 0.7802], [1.796063, 7.244687, 1.628682], [1.794891, 4.805075, 2.511375], [7.160842, 6.391855, 3.055524], [7.155399, 3.961865, 4.186185], [3.56791, 6.477676, 12.999108], [1.7789, 8.065647, 12.468196], [1.780105, 5.629709, 11.571535], [3.56961, 7.268927, 10.727348], [7.146752, 4.849935, 9.980081], [1.782369, 6.451672, 9.161279], [3.571586, 8.053408, 8.342476], [7.148728, 5.634416, 7.595209], [1.784633, 7.273634, 6.751022], [1.785839, 4.837696, 5.854361], [7.150428, 6.425667, 5.32345]]}}, {"cell": "Σ5(210) tilt boundary with one Fe", "site": "in place of one Cu, 0.1 Å from site 2, 11 neighbours at 2.47–2.67 Å and the next at 3.30, +3.1 µB", "energy_from_the_grain_eV": -0.138, "dft_version": "0.2.0", "k_mesh": [5, 4, 2], "energy_eV": -581395.2941279275, "stress_GPa": [[1.5394, 0.0011, -0.0618], [0.0011, 2.0705, 0.1291], [-0.0618, 0.1291, 0.1228]], "total_site_moment_bohr_magnetons": 3.2, "start_made_by": "relaxation in the learned potential PET-OMat", "start_angstrom": {"symbols": ["Cu", "Cu", "Cu", "Cu", "Cu", "Cu", "Cu", "Cu", "Cu", "Cu", "Cu", "Cu", "Cu", "Cu", "Cu", "Cu", "Cu", "Cu", "Cu", "Cu", "Cu", "Cu", "Cu", "Cu", "Cu", "Cu", "Cu", "Cu", "Cu", "Cu", "Cu", "Cu", "Cu", "Cu", "Cu", "Cu", "Cu", "Cu", "Cu", "Cu", "Cu", "Cu", "Cu", "Cu", "Cu", "Cu", "Cu", "Cu", "Cu", "Cu", "Cu", "Cu", "Fe", "Cu", "Cu", "Cu", "Cu", "Cu", "Cu", "Cu", "Cu", "Cu", "Cu", "Cu", "Cu", "Cu", "Cu", "Cu", "Cu", "Cu", "Cu", "Cu", "Cu", "Cu", "Cu", "Cu", "Cu", "Cu", "Cu", "Cu", "Cu", "Cu", "Cu", "Cu", "Cu", "Cu", "Cu", "Cu"], "cell": [[7.1536, 0.0, 0.0], [0.0, 7.997968, 0.0], [1.758593, 0.866447, 18.300013]], "positions": [[3.562404, 0.947523, 14.142212], [5.346484, 2.513545, 15.273254], [3.55708, 4.100515, 15.817222], [3.557927, 1.663208, 16.700205], [5.344718, 3.311918, 17.544775], [7.162528, 0.026879, 0.022315], [1.796658, 1.605978, 0.78704], [3.584322, 3.256725, 1.630223], [3.58329, 0.810034, 2.517174], [1.803997, 2.402143, 3.062207], [1.787577, 7.96813, 4.183405], [5.3563, 2.485699, 13.005629], [3.566446, 4.07157, 12.471571], [3.568105, 1.633941, 11.578837], [5.358093, 3.272166, 10.733688], [1.780915, 0.851894, 9.987421], [3.570453, 2.452555, 9.169114], [5.359768, 4.052422, 8.34869], [1.782532, 1.633947, 7.602069], [3.572964, 3.271616, 6.756934], [3.574229, 0.832476, 5.863936], [1.789284, 2.420261, 5.328274], [5.351352, 4.94314, 14.143898], [7.135068, 6.513221, 15.273035], [5.346405, 8.10003, 15.81336], [5.34573, 5.661813, 16.699442], [7.132934, 7.308919, 17.546993], [1.795531, 4.024308, 0.0172], [3.585128, 5.60441, 0.78366], [5.372272, 7.251302, 1.634368], [5.371762, 4.812738, 2.520196], [3.584481, 6.39608, 3.061897], [3.578821, 3.972522, 4.196486], [7.143573, 6.48403, 13.00539], [5.354822, 8.071076, 12.475302], [5.356923, 5.633486, 11.577615], [7.145896, 7.270812, 10.73199], [3.569805, 4.851022, 9.986138], [5.358618, 6.45206, 9.16668], [7.148186, 8.053975, 8.344804], [3.57178, 5.632207, 7.602226], [5.36226, 7.271374, 6.756611], [5.365691, 4.833471, 5.864072], [3.573241, 6.423117, 5.332095], [7.141209, 0.946459, 14.142413], [1.769335, 2.513476, 15.274489], [7.13669, 4.10097, 15.816248], [7.133239, 1.662929, 16.699691], [1.767706, 3.309882, 17.550001], [3.585747, 0.024671, 0.015436], [5.373495, 1.605962, 0.786613], [7.161096, 3.254717, 1.639637], [7.15975, 0.822392, 2.511424], [5.363619, 2.401621, 3.062464], [5.370425, 7.967232, 4.18373], [1.778871, 2.48528, 13.005784], [7.144701, 4.072506, 12.471546], [7.145025, 1.633554, 11.578551], [1.780126, 3.272254, 10.732956], [5.358558, 0.85189, 9.987275], [7.147221, 2.452295, 9.168075], [1.782928, 4.053128, 8.348376], [5.360985, 1.633709, 7.601667], [7.149777, 3.268499, 6.757497], [7.151264, 0.835459, 5.844123], [5.358398, 2.420946, 5.328356], [1.774847, 4.946482, 14.141683], [3.557006, 6.512625, 15.273016], [1.77027, 8.099643, 15.818702], [1.768733, 5.662791, 16.701688], [3.556845, 7.309202, 17.547029], [5.375887, 4.024349, 0.017091], [7.16231, 5.606696, 0.786543], [1.796482, 7.251676, 1.635033], [1.794987, 4.813597, 2.520733], [7.160344, 6.402903, 3.060868], [7.155762, 3.948729, 4.193525], [3.567974, 6.482296, 13.00548], [1.779161, 8.070707, 12.475243], [1.779401, 5.6337, 11.577049], [3.569306, 7.271056, 10.733469], [7.146245, 4.851579, 9.984066], [1.782293, 6.452214, 9.16666], [3.57154, 8.05351, 8.349247], [7.148345, 5.633635, 7.600102], [1.783633, 7.271776, 6.756773], [1.78307, 4.832713, 5.864083], [7.151248, 6.421704, 5.327632]]}, "relaxed_by_dft_angstrom": {"symbols": ["Cu", "Cu", "Cu", "Cu", "Cu", "Cu", "Cu", "Cu", "Cu", "Cu", "Cu", "Cu", "Cu", "Cu", "Cu", "Cu", "Cu", "Cu", "Cu", "Cu", "Cu", "Cu", "Cu", "Cu", "Cu", "Cu", "Cu", "Cu", "Cu", "Cu", "Cu", "Cu", "Cu", "Cu", "Cu", "Cu", "Cu", "Cu", "Cu", "Cu", "Cu", "Cu", "Cu", "Cu", "Cu", "Cu", "Cu", "Cu", "Cu", "Cu", "Cu", "Cu", "Fe", "Cu", "Cu", "Cu", "Cu", "Cu", "Cu", "Cu", "Cu", "Cu", "Cu", "Cu", "Cu", "Cu", "Cu", "Cu", "Cu", "Cu", "Cu", "Cu", "Cu", "Cu", "Cu", "Cu", "Cu", "Cu", "Cu", "Cu", "Cu", "Cu", "Cu", "Cu", "Cu", "Cu", "Cu", "Cu"], "cell": [[7.1536, 0.0, 0.0], [0.0, 7.997968, 0.0], [1.758593, 0.866447, 18.300013]], "positions": [[3.563774, 0.938238, 14.141605], [5.346983, 2.506993, 15.270403], [3.557381, 4.096059, 15.822811], [3.557797, 1.662188, 16.697861], [5.345224, 3.308857, 17.540245], [7.162439, 0.030454, 0.013179], [1.791981, 1.610291, 0.787834], [3.584012, 3.261765, 1.613582], [3.582337, 0.816333, 2.494576], [1.824875, 2.430574, 3.062807], [1.80712, 7.963017, 4.20027], [5.355701, 2.481483, 13.006349], [3.566601, 4.067442, 12.461131], [3.568421, 1.632038, 11.581087], [5.358217, 3.26924, 10.732612], [1.780696, 0.852355, 9.989423], [3.570401, 2.45283, 9.168907], [5.360387, 4.052568, 8.347577], [1.781999, 1.635521, 7.602282], [3.57265, 3.271516, 6.754643], [3.574015, 0.831655, 5.888738], [1.7883, 2.415357, 5.324889], [5.351231, 4.937227, 14.13899], [7.133828, 6.50826, 15.268836], [5.347133, 8.096343, 15.829536], [5.346233, 5.658866, 16.696021], [7.133227, 7.308365, 17.543893], [1.793707, 4.025503, 0.0096], [3.58509, 5.608975, 0.778325], [5.378123, 7.251075, 1.633602], [5.3629, 4.824062, 2.498545], [3.582727, 6.409971, 3.061812], [3.578319, 3.993237, 4.201948], [7.145009, 6.478868, 13.004603], [5.355529, 8.066065, 12.46582], [5.356578, 5.631272, 11.579071], [7.14613, 7.268689, 10.732329], [3.569886, 4.849617, 9.987405], [5.359975, 6.451606, 9.168157], [7.148518, 8.053796, 8.346589], [3.571757, 5.634104, 7.606588], [5.361305, 7.270216, 6.760039], [5.367507, 4.831356, 5.879063], [3.574335, 6.416244, 5.333642], [7.139437, 0.937929, 14.139945], [1.770168, 2.508441, 15.270286], [7.137189, 4.096578, 15.822702], [7.134609, 1.66206, 16.696773], [1.76806, 3.311092, 17.545559], [3.586411, 0.027998, 0.015984], [5.37835, 1.610475, 0.787823], [7.159858, 3.266113, 1.641822], [7.159677, 0.834019, 2.561439], [5.340027, 2.430123, 3.064119], [5.348852, 7.963755, 4.199222], [1.779342, 2.480706, 13.005621], [7.14449, 4.067741, 12.461487], [7.144937, 1.632557, 11.580766], [1.780384, 3.26919, 10.731869], [5.358913, 0.851829, 9.990702], [7.147587, 2.451729, 9.167636], [1.782424, 4.052288, 8.347127], [5.361881, 1.635493, 7.604099], [7.150037, 3.266314, 6.753529], [7.150994, 0.833046, 5.857798], [5.359186, 2.415715, 5.326477], [1.775133, 4.939666, 14.138088], [3.560024, 6.50728, 15.269636], [1.77055, 8.095014, 15.821083], [1.769121, 5.663395, 16.694388], [3.5571, 7.308443, 17.543662], [5.377594, 4.025881, 0.009797], [7.161969, 5.613066, 0.779655], [1.79066, 7.251144, 1.632148], [1.802767, 4.823733, 2.498428], [7.161048, 6.385392, 3.067323], [7.154561, 3.955222, 4.192495], [3.566894, 6.479263, 13.005289], [1.778822, 8.066653, 12.46356], [1.779964, 5.631452, 11.577428], [3.569399, 7.268035, 10.732676], [7.146479, 4.850335, 9.986379], [1.781443, 6.451756, 9.167671], [3.571209, 8.054586, 8.353163], [7.149001, 5.633798, 7.602037], [1.784694, 7.269486, 6.759642], [1.780534, 4.831486, 5.877223], [7.150067, 6.422902, 5.329935]]}}, {"cell": "Σ5(210) tilt boundary with one Fe", "site": "in place of one Cu, 0.0 Å from site 4, 12 neighbours at 2.46–2.65 Å and the next at 3.44, +3.0 µB", "energy_from_the_grain_eV": -0.091, "dft_version": "0.2.0", "k_mesh": [5, 4, 2], "energy_eV": -581395.2468894625, "stress_GPa": [[1.5325, 0.0085, -0.0542], [0.0085, 2.0453, -0.0214], [-0.0542, -0.0214, 0.0769]], "total_site_moment_bohr_magnetons": 3.3, "start_made_by": "relaxation in the learned potential PET-OMat", "start_angstrom": {"symbols": ["Cu", "Cu", "Cu", "Cu", "Cu", "Cu", "Cu", "Cu", "Cu", "Cu", "Cu", "Cu", "Cu", "Cu", "Cu", "Cu", "Cu", "Cu", "Cu", "Cu", "Cu", "Cu", "Cu", "Cu", "Cu", "Cu", "Cu", "Cu", "Cu", "Cu", "Cu", "Cu", "Cu", "Cu", "Cu", "Cu", "Cu", "Cu", "Cu", "Cu", "Cu", "Cu", "Cu", "Cu", "Cu", "Cu", "Cu", "Cu", "Cu", "Cu", "Cu", "Cu", "Cu", "Cu", "Cu", "Cu", "Cu", "Cu", "Cu", "Cu", "Cu", "Cu", "Cu", "Cu", "Cu", "Cu", "Cu", "Cu", "Cu", "Cu", "Cu", "Cu", "Cu", "Fe", "Cu", "Cu", "Cu", "Cu", "Cu", "Cu", "Cu", "Cu", "Cu", "Cu", "Cu", "Cu", "Cu", "Cu"], "cell": [[7.1536, 0.0, 0.0], [0.0, 7.997968, 0.0], [1.758593, 0.866447, 18.300013]], "positions": [[3.563625, 0.943068, 14.14132], [5.342205, 2.508774, 15.271751], [3.558835, 4.095782, 15.820428], [3.556939, 1.653189, 16.70097], [5.342491, 3.299707, 17.547572], [7.163583, 0.012645, 0.018729], [1.796425, 1.591128, 0.787863], [3.582577, 3.239028, 1.632374], [3.581775, 0.797479, 2.512681], [1.795387, 2.382677, 3.062897], [1.790737, 7.949915, 4.185207], [5.357429, 2.486536, 13.004025], [3.566665, 4.073959, 12.475578], [3.567791, 1.639521, 11.577918], [5.35787, 3.27847, 10.732372], [1.78139, 0.860714, 9.984063], [3.570016, 2.462864, 9.166955], [5.359868, 4.064801, 8.347479], [1.783592, 1.645962, 7.599425], [3.575171, 3.286691, 6.756276], [3.57022, 0.850857, 5.862731], [1.785549, 2.441665, 5.330627], [5.350985, 4.942862, 14.141485], [7.133676, 6.507645, 15.273436], [5.345802, 8.093603, 15.814025], [5.346006, 5.654251, 16.700848], [7.133289, 7.300182, 17.547193], [1.797102, 4.018208, 0.017766], [3.58417, 5.59486, 0.788474], [5.372831, 7.239959, 1.63258], [5.371115, 4.793476, 2.510276], [3.591123, 6.386062, 3.068193], [3.575655, 3.963631, 4.19277], [7.14361, 6.487064, 13.00522], [5.355365, 8.074277, 12.468783], [5.357188, 5.637277, 11.577496], [7.146129, 7.277688, 10.733067], [3.570103, 4.858879, 9.987244], [5.359219, 6.46076, 9.167706], [7.147265, 8.063434, 8.349316], [3.572424, 5.644103, 7.603345], [5.361526, 7.285234, 6.758498], [5.363008, 4.849732, 5.850288], [3.573628, 6.438413, 5.335327], [7.139716, 0.945308, 14.140233], [1.773579, 2.508535, 15.271784], [7.135264, 4.093199, 15.812701], [7.134273, 1.656062, 16.694422], [1.770138, 3.29992, 17.54735], [3.584388, 0.012978, 0.019564], [5.373816, 1.594306, 0.784005], [7.162508, 3.239255, 1.632983], [7.160518, 0.797843, 2.51355], [5.371443, 2.389291, 3.061598], [5.366802, 7.972648, 4.19588], [1.77771, 2.486737, 13.004457], [7.144471, 4.075185, 12.473893], [7.145661, 1.639292, 11.57572], [1.781055, 3.278918, 10.733285], [5.358332, 0.861248, 9.984845], [7.14806, 2.462909, 9.166141], [1.783572, 4.063812, 8.348578], [5.360577, 1.647134, 7.601428], [7.14768, 3.286802, 6.75602], [7.155161, 0.85099, 5.862063], [5.362082, 2.433755, 5.328408], [1.775128, 4.945197, 14.14275], [3.558884, 6.503961, 15.26955], [1.77126, 8.092333, 15.811111], [1.768279, 5.654397, 16.700099], [3.556031, 7.30248, 17.548323], [5.374173, 4.009806, 0.012246], [7.162856, 5.594388, 0.788343], [1.79528, 7.229944, 1.644843], [1.794895, 4.803586, 2.519832], [7.152351, 6.385306, 3.068086], [7.158844, 3.963579, 4.192277], [3.567945, 6.485778, 13.001032], [1.778728, 8.073812, 12.471287], [1.779251, 5.637247, 11.578627], [3.569473, 7.27853, 10.731574], [7.146342, 4.858773, 9.986956], [1.782348, 6.460442, 9.170134], [3.572434, 8.06367, 8.349023], [7.148347, 5.644079, 7.603523], [1.784487, 7.284738, 6.762525], [1.785841, 4.849739, 5.862961], [7.150869, 6.438713, 5.335117]]}, "relaxed_by_dft_angstrom": {"symbols": ["Cu", "Cu", "Cu", "Cu", "Cu", "Cu", "Cu", "Cu", "Cu", "Cu", "Cu", "Cu", "Cu", "Cu", "Cu", "Cu", "Cu", "Cu", "Cu", "Cu", "Cu", "Cu", "Cu", "Cu", "Cu", "Cu", "Cu", "Cu", "Cu", "Cu", "Cu", "Cu", "Cu", "Cu", "Cu", "Cu", "Cu", "Cu", "Cu", "Cu", "Cu", "Cu", "Cu", "Cu", "Cu", "Cu", "Cu", "Cu", "Cu", "Cu", "Cu", "Cu", "Cu", "Cu", "Cu", "Cu", "Cu", "Cu", "Cu", "Cu", "Cu", "Cu", "Cu", "Cu", "Cu", "Cu", "Cu", "Cu", "Cu", "Cu", "Cu", "Cu", "Cu", "Fe", "Cu", "Cu", "Cu", "Cu", "Cu", "Cu", "Cu", "Cu", "Cu", "Cu", "Cu", "Cu", "Cu", "Cu"], "cell": [[7.1536, 0.0, 0.0], [0.0, 7.997968, 0.0], [1.758593, 0.866447, 18.300013]], "positions": [[3.563631, 0.934418, 14.139868], [5.342149, 2.504577, 15.266513], [3.558749, 4.092048, 15.831383], [3.557284, 1.653742, 16.693715], [5.344419, 3.298932, 17.544741], [7.15655, 0.017958, 0.007107], [1.795254, 1.597965, 0.780855], [3.580865, 3.23939, 1.632114], [3.59378, 0.80422, 2.513127], [1.795, 2.37983, 3.062594], [1.790275, 7.958574, 4.201356], [5.355888, 2.480861, 13.003085], [3.567575, 4.069251, 12.463565], [3.568727, 1.636919, 11.577387], [5.357764, 3.275018, 10.730569], [1.781023, 0.859934, 9.985872], [3.569878, 2.462844, 9.166622], [5.360204, 4.065941, 8.345264], [1.78357, 1.649787, 7.599498], [3.572911, 3.291094, 6.754851], [3.571781, 0.856372, 5.879501], [1.785544, 2.445476, 5.326909], [5.350128, 4.935701, 14.141543], [7.135137, 6.498223, 15.267412], [5.348307, 8.086931, 15.819003], [5.346006, 5.653261, 16.697054], [7.134213, 7.298278, 17.540804], [1.797182, 4.020512, 0.015254], [3.586718, 5.596854, 0.786207], [5.372779, 7.241916, 1.629221], [5.371438, 4.794416, 2.485092], [3.606111, 6.381114, 3.078691], [3.580067, 3.970271, 4.193131], [7.144811, 6.481592, 13.003713], [5.355502, 8.06847, 12.458011], [5.357076, 5.63322, 11.581385], [7.146298, 7.27375, 10.732403], [3.569877, 4.856939, 9.988358], [5.359131, 6.459263, 9.171233], [7.148046, 8.064579, 8.349474], [3.571277, 5.647438, 7.60752], [5.360761, 7.286669, 6.763122], [5.362492, 4.855388, 5.866303], [3.573433, 6.443271, 5.340248], [7.140111, 0.936045, 14.137805], [1.774393, 2.504796, 15.265799], [7.135294, 4.088797, 15.823896], [7.134358, 1.657588, 16.685875], [1.768473, 3.29966, 17.543827], [3.591587, 0.016768, 0.007786], [5.373433, 1.59887, 0.78606], [7.16367, 3.239455, 1.632293], [7.14702, 0.80488, 2.515914], [5.370721, 2.402616, 3.066968], [5.365263, 7.977476, 4.204941], [1.779618, 2.48043, 13.002482], [7.143963, 4.069217, 12.464972], [7.145049, 1.636772, 11.577584], [1.781148, 3.275627, 10.731671], [5.358781, 0.85958, 9.985419], [7.148258, 2.463049, 9.166033], [1.782915, 4.064968, 8.346287], [5.360184, 1.65139, 7.602913], [7.149664, 3.290957, 6.753649], [7.152559, 0.857016, 5.878273], [5.361582, 2.439263, 5.330083], [1.77643, 4.935909, 14.141183], [3.558389, 6.499049, 15.263363], [1.769533, 8.086776, 15.817209], [1.769327, 5.65352, 16.696898], [3.556594, 7.302322, 17.539], [5.374465, 4.010743, 0.007701], [7.161285, 5.59738, 0.78734], [1.795079, 7.242487, 1.653984], [1.794957, 4.803446, 2.519031], [7.137235, 6.381579, 3.080041], [7.153087, 3.970572, 4.192392], [3.567832, 6.481582, 13.000914], [1.779475, 8.068293, 12.458801], [1.779976, 5.633121, 11.581738], [3.569504, 7.274441, 10.731681], [7.146784, 4.856883, 9.989692], [1.782283, 6.459829, 9.173305], [3.571762, 8.064692, 8.351095], [7.149686, 5.647067, 7.608422], [1.784948, 7.285998, 6.766479], [1.785557, 4.855218, 5.867482], [7.15037, 6.444321, 5.341746]]}}, {"cell": "Σ5(210) tilt boundary with one Fe", "site": "in place of one Cu, 0.0 Å from site 5, with like sites only 2.50 Å apart, 12 neighbours at 2.43–2.60 Å and the next at 3.52, +3.0 µB", "energy_from_the_grain_eV": -0.08, "dft_version": "0.2.0", "k_mesh": [5, 4, 2], "energy_eV": -581395.2355843711, "stress_GPa": [[1.5178, 0.0024, -0.0562], [0.0024, 2.0588, 0.0907], [-0.0562, 0.0907, 0.0915]], "total_site_moment_bohr_magnetons": 3.11, "start_made_by": "relaxation in the learned potential PET-OMat", "start_angstrom": {"symbols": ["Cu", "Cu", "Cu", "Cu", "Cu", "Cu", "Cu", "Cu", "Cu", "Cu", "Cu", "Cu", "Cu", "Cu", "Cu", "Cu", "Cu", "Cu", "Cu", "Cu", "Cu", "Cu", "Cu", "Cu", "Cu", "Cu", "Cu", "Cu", "Cu", "Cu", "Cu", "Cu", "Cu", "Cu", "Cu", "Cu", "Cu", "Cu", "Cu", "Cu", "Cu", "Cu", "Cu", "Cu", "Cu", "Cu", "Cu", "Cu", "Fe", "Cu", "Cu", "Cu", "Cu", "Cu", "Cu", "Cu", "Cu", "Cu", "Cu", "Cu", "Cu", "Cu", "Cu", "Cu", "Cu", "Cu", "Cu", "Cu", "Cu", "Cu", "Cu", "Cu", "Cu", "Cu", "Cu", "Cu", "Cu", "Cu", "Cu", "Cu", "Cu", "Cu", "Cu", "Cu", "Cu", "Cu", "Cu", "Cu"], "cell": [[7.1536, 0.0, 0.0], [0.0, 7.997968, 0.0], [1.758593, 0.866447, 18.300013]], "positions": [[3.564742, 0.945138, 14.142213], [5.346366, 2.507416, 15.275701], [3.553254, 4.090901, 15.824303], [3.554109, 1.657817, 16.702217], [5.345528, 3.302216, 17.550362], [7.162491, 0.01657, 0.016728], [1.794702, 1.598316, 0.787061], [3.584477, 3.24386, 1.635009], [3.58316, 0.801158, 2.516623], [1.798701, 2.39122, 3.06272], [1.789943, 7.964385, 4.193122], [5.355764, 2.491117, 13.006833], [3.566186, 4.076945, 12.468457], [3.569911, 1.640342, 11.576858], [5.357933, 3.279131, 10.732924], [1.781229, 0.860156, 9.98636], [3.570587, 2.461444, 9.166715], [5.35945, 4.062562, 8.348307], [1.783523, 1.6431, 7.600818], [3.573202, 3.281682, 6.756254], [3.573873, 0.846482, 5.86007], [1.783666, 2.43414, 5.329852], [5.351071, 4.94156, 14.142032], [7.136148, 6.503508, 15.273596], [5.34607, 8.090337, 15.813903], [5.345563, 5.653535, 16.700513], [7.133206, 7.299806, 17.547591], [1.795036, 4.012526, 0.018194], [3.584978, 5.598049, 0.7878], [5.374238, 7.241852, 1.63487], [5.371276, 4.802782, 2.519638], [3.583376, 6.390363, 3.061114], [3.578314, 3.963456, 4.195078], [7.143606, 6.4874, 13.005637], [5.354899, 8.076242, 12.469942], [5.356643, 5.640278, 11.576065], [7.146782, 7.278493, 10.733233], [3.570446, 4.859917, 9.984368], [5.359255, 6.46102, 9.16598], [7.148159, 8.061685, 8.347545], [3.572488, 5.642653, 7.600491], [5.36115, 7.28166, 6.756409], [5.362748, 4.845437, 5.859535], [3.57362, 6.433976, 5.329367], [7.138172, 0.944092, 14.142286], [1.7692, 2.50263, 15.263829], [7.140359, 4.091619, 15.823617], [7.137191, 1.656135, 16.70077], [1.767159, 3.294742, 17.545], [3.586036, 0.015982, 0.016443], [5.375911, 1.597552, 0.787197], [7.161125, 3.238598, 1.634703], [7.16016, 0.804993, 2.518106], [5.368955, 2.390802, 3.062603], [5.36826, 7.962587, 4.192571], [1.778993, 2.48718, 12.993771], [7.144558, 4.076999, 12.469517], [7.143119, 1.640132, 11.577498], [1.780667, 3.281428, 10.726633], [5.358149, 0.859885, 9.984477], [7.147191, 2.460892, 9.167747], [1.783746, 4.063617, 8.34552], [5.360474, 1.643699, 7.600915], [7.149448, 3.281937, 6.758907], [7.151544, 0.845683, 5.859627], [5.363823, 2.433785, 5.329673], [1.774433, 4.93924, 14.142702], [3.556391, 6.501624, 15.273335], [1.771107, 8.091873, 15.813287], [1.76875, 5.653088, 16.704519], [3.556535, 7.299881, 17.547055], [5.376249, 4.01325, 0.018842], [7.162762, 5.591615, 0.788628], [1.794506, 7.242098, 1.634263], [1.795173, 4.802845, 2.518185], [7.160875, 6.390224, 3.061739], [7.156368, 3.965101, 4.193432], [3.5675, 6.487012, 13.00551], [1.778687, 8.076781, 12.476832], [1.779401, 5.639661, 11.578365], [3.568469, 7.27822, 10.733313], [7.145709, 4.859721, 9.984258], [1.782086, 6.45994, 9.16741], [3.571274, 8.061737, 8.348179], [7.148088, 5.642218, 7.600408], [1.784763, 7.280921, 6.757598], [1.786125, 4.84544, 5.859901], [7.150841, 6.433577, 5.33014]]}, "relaxed_by_dft_angstrom": {"symbols": ["Cu", "Cu", "Cu", "Cu", "Cu", "Cu", "Cu", "Cu", "Cu", "Cu", "Cu", "Cu", "Cu", "Cu", "Cu", "Cu", "Cu", "Cu", "Cu", "Cu", "Cu", "Cu", "Cu", "Cu", "Cu", "Cu", "Cu", "Cu", "Cu", "Cu", "Cu", "Cu", "Cu", "Cu", "Cu", "Cu", "Cu", "Cu", "Cu", "Cu", "Cu", "Cu", "Cu", "Cu", "Cu", "Cu", "Cu", "Cu", "Fe", "Cu", "Cu", "Cu", "Cu", "Cu", "Cu", "Cu", "Cu", "Cu", "Cu", "Cu", "Cu", "Cu", "Cu", "Cu", "Cu", "Cu", "Cu", "Cu", "Cu", "Cu", "Cu", "Cu", "Cu", "Cu", "Cu", "Cu", "Cu", "Cu", "Cu", "Cu", "Cu", "Cu", "Cu", "Cu", "Cu", "Cu", "Cu", "Cu"], "cell": [[7.1536, 0.0, 0.0], [0.0, 7.997968, 0.0], [1.758593, 0.866447, 18.300013]], "positions": [[3.56505, 0.937403, 14.137101], [5.347004, 2.50098, 15.271172], [3.556683, 4.08691, 15.827962], [3.559516, 1.646914, 16.694594], [5.344997, 3.299847, 17.549078], [7.163162, 0.007345, 0.02193], [1.800273, 1.59689, 0.79165], [3.583829, 3.247239, 1.639562], [3.582645, 0.808082, 2.51599], [1.797027, 2.399329, 3.065367], [1.78848, 7.96937, 4.197263], [5.356456, 2.487124, 13.00549], [3.568262, 4.074939, 12.457227], [3.570458, 1.640088, 11.576385], [5.357781, 3.277237, 10.730613], [1.78175, 0.859036, 9.985726], [3.570989, 2.460032, 9.165567], [5.359735, 4.06196, 8.345781], [1.783041, 1.644339, 7.600862], [3.572716, 3.281423, 6.755168], [3.57431, 0.847304, 5.871556], [1.784723, 2.434232, 5.328457], [5.351535, 4.938918, 14.135129], [7.137246, 6.495209, 15.269858], [5.347135, 8.079238, 15.816413], [5.346137, 5.651666, 16.699531], [7.129088, 7.298732, 17.547315], [1.80275, 4.021455, 0.025535], [3.584932, 5.607304, 0.793374], [5.37184, 7.245898, 1.639654], [5.370216, 4.810785, 2.513357], [3.583674, 6.397521, 3.06784], [3.578303, 3.970522, 4.196374], [7.14408, 6.486576, 13.004645], [5.3553, 8.074128, 12.457297], [5.356316, 5.640992, 11.57672], [7.147602, 7.275504, 10.7311], [3.570688, 4.858763, 9.984299], [5.359285, 6.460515, 9.165227], [7.148544, 8.061433, 8.346155], [3.572364, 5.644143, 7.602104], [5.36238, 7.281869, 6.755155], [5.361898, 4.84611, 5.873184], [3.57345, 6.434556, 5.332001], [7.138077, 0.93682, 14.137394], [1.770214, 2.493619, 15.250622], [7.137469, 4.087341, 15.826099], [7.13321, 1.647543, 16.695009], [1.767958, 3.295505, 17.541053], [3.585832, 0.017291, 0.015986], [5.369891, 1.597569, 0.7916], [7.160711, 3.24475, 1.645682], [7.159892, 0.8102, 2.514258], [5.369285, 2.398524, 3.065752], [5.367872, 7.969302, 4.1963], [1.778668, 2.486562, 12.98766], [7.142902, 4.07502, 12.455978], [7.142943, 1.638612, 11.576867], [1.780946, 3.279527, 10.722884], [5.357886, 0.858795, 9.985375], [7.147125, 2.459769, 9.167869], [1.783316, 4.062797, 8.34437], [5.360951, 1.644249, 7.601359], [7.150118, 3.280399, 6.758267], [7.150754, 0.847514, 5.868242], [5.363169, 2.435096, 5.329054], [1.774559, 4.936902, 14.136479], [3.55598, 6.494492, 15.271072], [1.770548, 8.087426, 15.823498], [1.768112, 5.662037, 16.704437], [3.560867, 7.298187, 17.548268], [5.367607, 4.021802, 0.025789], [7.161439, 5.592683, 0.791148], [1.796434, 7.245514, 1.640544], [1.79531, 4.811419, 2.513207], [7.159687, 6.397021, 3.064313], [7.155042, 3.973226, 4.201189], [3.567826, 6.487073, 13.005894], [1.779016, 8.074125, 12.463185], [1.780294, 5.637449, 11.580017], [3.567916, 7.275292, 10.731591], [7.145737, 4.858955, 9.983986], [1.782061, 6.45868, 9.166934], [3.571371, 8.060959, 8.346209], [7.14844, 5.643373, 7.600584], [1.783682, 7.281293, 6.756969], [1.786323, 4.84591, 5.872681], [7.151111, 6.433189, 5.329279]]}}, {"cell": "Σ5(210) tilt boundary with one Fe", "site": "interstitial, 11 neighbours at 2.29–2.86 Å and the next at 3.60, +2.9 µB", "energy_from_the_grain_eV": 0.388, "dft_version": "0.2.0", "k_mesh": [5, 4, 2], "energy_eV": -588025.9173656796, "stress_GPa": [[-0.0769, 0.0032, -0.0718], [0.0032, 0.233, -0.0123], [-0.0718, -0.0123, -1.806]], "total_site_moment_bohr_magnetons": 3.22, "start_made_by": "relaxation in the learned potential PET-OMat", "start_angstrom": {"symbols": ["Cu", "Cu", "Cu", "Cu", "Cu", "Cu", "Cu", "Cu", "Cu", "Cu", "Cu", "Cu", "Cu", "Cu", "Cu", "Cu", "Cu", "Cu", "Cu", "Cu", "Cu", "Cu", "Cu", "Cu", "Cu", "Cu", "Cu", "Cu", "Cu", "Cu", "Cu", "Cu", "Cu", "Cu", "Cu", "Cu", "Cu", "Cu", "Cu", "Cu", "Cu", "Cu", "Cu", "Cu", "Cu", "Cu", "Cu", "Cu", "Cu", "Cu", "Cu", "Cu", "Cu", "Cu", "Cu", "Cu", "Cu", "Cu", "Cu", "Cu", "Cu", "Cu", "Cu", "Cu", "Cu", "Cu", "Cu", "Cu", "Cu", "Cu", "Cu", "Cu", "Cu", "Cu", "Cu", "Cu", "Cu", "Cu", "Cu", "Cu", "Cu", "Cu", "Cu", "Cu", "Cu", "Cu", "Cu", "Cu", "Fe"], "cell": [[7.1536, 0.0, 0.0], [0.0, 7.997968, 0.0], [1.758593, 0.866447, 18.300013]], "positions": [[3.56239, 0.897224, 14.148238], [5.34664, 2.532317, 15.27427], [3.5581, 4.102825, 15.850119], [3.572343, 1.720728, 16.769659], [5.345815, 3.319066, 17.580029], [7.162396, 0.089228, 0.151247], [1.797893, 1.648694, 0.824422], [3.585974, 3.291056, 1.642119], [3.583484, 0.85676, 2.566741], [1.803392, 2.451068, 3.064458], [1.794959, 7.990708, 4.206856], [5.355417, 2.474239, 13.000609], [3.57097, 4.046216, 12.427962], [3.584352, 1.665105, 11.509387], [5.357428, 3.268461, 10.697418], [1.781946, 0.897009, 9.872675], [3.570625, 2.485273, 9.120886], [5.360119, 4.084749, 8.328497], [1.782834, 1.67394, 7.547889], [3.573939, 3.317008, 6.733575], [3.572293, 0.883298, 5.832289], [1.784909, 2.478458, 5.312248], [5.351277, 4.847319, 14.130311], [6.934206, 6.513492, 15.309514], [5.346972, 8.195322, 15.940421], [5.347408, 5.6308, 16.829234], [7.106349, 7.333206, 17.606704], [1.76817, 4.047568, 0.040711], [3.585434, 5.629699, 0.839964], [5.367849, 7.292202, 1.680919], [5.375351, 4.852587, 2.529956], [3.584419, 6.432901, 3.090061], [3.58126, 4.008992, 4.190697], [6.989926, 6.454861, 12.969514], [5.355085, 8.121171, 12.373545], [5.355282, 5.59775, 11.466526], [7.122971, 7.27532, 10.67865], [3.540807, 4.858244, 9.962823], [5.359543, 6.46747, 9.117103], [7.146987, 8.08318, 8.30569], [3.563354, 5.660943, 7.595651], [5.364895, 7.311642, 6.737212], [5.362849, 4.880747, 5.851504], [3.5717, 6.464945, 5.344864], [7.140698, 0.897878, 14.148667], [1.769715, 2.457649, 15.286656], [7.136839, 4.103617, 15.848511], [7.119428, 1.721917, 16.770995], [1.768322, 3.345998, 17.552968], [3.586244, 0.063475, 0.09607], [5.373504, 1.649592, 0.827889], [7.160768, 3.285331, 1.654418], [7.159943, 0.864423, 2.597473], [5.36504, 2.451104, 3.072033], [5.362721, 7.991191, 4.206343], [1.779202, 2.41137, 12.99115], [7.139156, 4.045336, 12.426837], [7.128908, 1.663997, 11.510435], [1.78005, 3.283309, 10.724005], [5.357715, 0.871062, 9.920441], [7.146822, 2.485074, 9.122176], [1.781932, 4.07542, 8.324057], [5.36049, 1.670442, 7.569382], [7.148277, 3.315746, 6.734396], [7.153002, 0.881352, 5.825725], [5.362188, 2.471426, 5.323366], [1.775744, 4.668615, 14.1211], [3.762542, 6.511203, 15.310326], [1.768338, 8.183545, 16.141928], [1.770138, 5.715754, 16.612472], [3.583749, 7.333192, 17.606196], [5.405416, 4.047568, 0.04042], [7.162997, 5.636904, 0.784251], [1.801604, 7.292184, 1.68105], [1.791732, 4.852381, 2.531915], [7.160733, 6.432146, 3.064553], [7.153306, 4.00493, 4.191229], [3.717751, 6.45779, 12.970068], [1.780777, 8.122143, 12.170284], [1.778754, 5.65701, 11.641528], [3.591801, 7.274992, 10.67717], [7.174072, 4.859424, 9.961105], [1.780833, 6.472924, 9.162896], [3.57238, 8.081665, 8.303517], [7.156351, 5.662749, 7.588685], [1.780563, 7.307674, 6.749004], [1.785132, 4.879433, 5.846766], [7.152015, 6.461689, 5.326378], [1.774063, 7.032275, 14.176295]]}, "relaxed_by_dft_angstrom": {"symbols": ["Cu", "Cu", "Cu", "Cu", "Cu", "Cu", "Cu", "Cu", "Cu", "Cu", "Cu", "Cu", "Cu", "Cu", "Cu", "Cu", "Cu", "Cu", "Cu", "Cu", "Cu", "Cu", "Cu", "Cu", "Cu", "Cu", "Cu", "Cu", "Cu", "Cu", "Cu", "Cu", "Cu", "Cu", "Cu", "Cu", "Cu", "Cu", "Cu", "Cu", "Cu", "Cu", "Cu", "Cu", "Cu", "Cu", "Cu", "Cu", "Cu", "Cu", "Cu", "Cu", "Cu", "Cu", "Cu", "Cu", "Cu", "Cu", "Cu", "Cu", "Cu", "Cu", "Cu", "Cu", "Cu", "Cu", "Cu", "Cu", "Cu", "Cu", "Cu", "Cu", "Cu", "Cu", "Cu", "Cu", "Cu", "Cu", "Cu", "Cu", "Cu", "Cu", "Cu", "Cu", "Cu", "Cu", "Cu", "Cu", "Fe"], "cell": [[7.1536, 0.0, 0.0], [0.0, 7.997968, 0.0], [1.758593, 0.866447, 18.300013]], "positions": [[3.580131, 0.903078, 14.148417], [5.346535, 2.526951, 15.275327], [3.558305, 4.095169, 15.858092], [3.571164, 1.718911, 16.773116], [5.345614, 3.310667, 17.585346], [7.162208, 0.085698, 0.153494], [1.791805, 1.6511, 0.827478], [3.585323, 3.294419, 1.641215], [3.583492, 0.865878, 2.555803], [1.805549, 2.460799, 3.067439], [1.796245, 8.003315, 4.208576], [5.355603, 2.476128, 12.999223], [3.570331, 4.042517, 12.419296], [3.583156, 1.663181, 11.508881], [5.357771, 3.2614, 10.691879], [1.781609, 0.892821, 9.871127], [3.567493, 2.484058, 9.120696], [5.360126, 4.0858, 8.329508], [1.783108, 1.67795, 7.545943], [3.574189, 3.318324, 6.732442], [3.572588, 0.888164, 5.844381], [1.784993, 2.483646, 5.30991], [5.35139, 4.82858, 14.129178], [6.906027, 6.506098, 15.308139], [5.347154, 8.197769, 15.965579], [5.347697, 5.617801, 16.842369], [7.104221, 7.330364, 17.606632], [1.76201, 4.045747, 0.040137], [3.584559, 5.633293, 0.842206], [5.369093, 7.296158, 1.685694], [5.375924, 4.861083, 2.516331], [3.583911, 6.44242, 3.091694], [3.581778, 4.023289, 4.192583], [6.964523, 6.452389, 12.965031], [5.355622, 8.127772, 12.351565], [5.355126, 5.586386, 11.451838], [7.120163, 7.273217, 10.675833], [3.535574, 4.855576, 9.962201], [5.360438, 6.467881, 9.112158], [7.147478, 8.084426, 8.300117], [3.561704, 5.664686, 7.595801], [5.364275, 7.315083, 6.733928], [5.363282, 4.885161, 5.868283], [3.573043, 6.467231, 5.342053], [7.123237, 0.902768, 14.148127], [1.770189, 2.445861, 15.283691], [7.137391, 4.095642, 15.858344], [7.121075, 1.720088, 16.77299], [1.769105, 3.342013, 17.550101], [3.586254, 0.064266, 0.104842], [5.378806, 1.651636, 0.829901], [7.161259, 3.287521, 1.659567], [7.159639, 0.873824, 2.594278], [5.36287, 2.462178, 3.073379], [5.36082, 8.004638, 4.207346], [1.779369, 2.403516, 12.989981], [7.139659, 4.041787, 12.41906], [7.130112, 1.662672, 11.509497], [1.779884, 3.279244, 10.724163], [5.358003, 0.870379, 9.914731], [7.150039, 2.483608, 9.120851], [1.781764, 4.07598, 8.320685], [5.360161, 1.675672, 7.568625], [7.147817, 3.316924, 6.732377], [7.152346, 0.887356, 5.836139], [5.361718, 2.475929, 5.319988], [1.774799, 4.640195, 14.118612], [3.79053, 6.503845, 15.309685], [1.768973, 8.178441, 16.147506], [1.769688, 5.715641, 16.606261], [3.586479, 7.330407, 17.606071], [5.411017, 4.045287, 0.04116], [7.162905, 5.641553, 0.783102], [1.799783, 7.296419, 1.684849], [1.790594, 4.860289, 2.519545], [7.160724, 6.439078, 3.068217], [7.152011, 4.01732, 4.193353], [3.744226, 6.455452, 12.966436], [1.780572, 8.11628, 12.166802], [1.778963, 5.657639, 11.649447], [3.595162, 7.272288, 10.674354], [7.179283, 4.856684, 9.961552], [1.780581, 6.473984, 9.165568], [3.57205, 8.08282, 8.299971], [7.15827, 5.665926, 7.589201], [1.781574, 7.309774, 6.745948], [1.784744, 4.884664, 5.859397], [7.15094, 6.466384, 5.325356], [1.774354, 7.002438, 14.178303]]}}, {"cell": "clean Σ9(221) tilt boundary", "dft_version": "0.2.0", "k_mesh": [4, 4, 2], "energy_eV": -636592.3994712739, "stress_GPa": [[0.9708, -0.0, -0.0], [-0.0, -0.3315, -0.0619], [-0.0, -0.0619, -0.0917]], "total_site_moment_bohr_magnetons": 0.0, "start_made_by": "relaxation in the learned potential PET-OMat", "start_angstrom": {"symbols": ["Cu", "Cu", "Cu", "Cu", "Cu", "Cu", "Cu", "Cu", "Cu", "Cu", "Cu", "Cu", "Cu", "Cu", "Cu", "Cu", "Cu", "Cu", "Cu", "Cu", "Cu", "Cu", "Cu", "Cu", "Cu", "Cu", "Cu", "Cu", "Cu", "Cu", "Cu", "Cu", "Cu", "Cu", "Cu", "Cu", "Cu", "Cu", "Cu", "Cu", "Cu", "Cu", "Cu", "Cu", "Cu", "Cu", "Cu", "Cu", "Cu", "Cu", "Cu", "Cu", "Cu", "Cu", "Cu", "Cu", "Cu", "Cu", "Cu", "Cu", "Cu", "Cu", "Cu", "Cu", "Cu", "Cu", "Cu", "Cu", "Cu", "Cu", "Cu", "Cu", "Cu", "Cu", "Cu", "Cu", "Cu", "Cu", "Cu", "Cu", "Cu", "Cu", "Cu", "Cu", "Cu", "Cu", "Cu", "Cu", "Cu", "Cu", "Cu", "Cu", "Cu", "Cu", "Cu", "Cu"], "cell": [[7.587539, -0.0, -0.0], [-0.0, 7.587539, -0.0], [-0.0, 2.402721, 19.598203]], "positions": [[5.68812, 9.375625, 15.15162], [6.95271, 3.921961, 15.783178], [5.68812, 6.052104, 16.300645], [6.95271, 8.132839, 16.919518], [5.68812, 2.650113, 17.546011], [6.95271, 4.77967, 18.116128], [5.68812, 6.873918, 18.711357], [6.95271, 8.972831, 19.317715], [0.629761, 1.107482, 0.306869], [1.894351, 3.206395, 0.913228], [0.629761, 5.300643, 1.508456], [1.894351, 7.430201, 2.078573], [0.629761, 1.947474, 2.705067], [1.894351, 4.02821, 3.323939], [0.629761, 6.158352, 3.841406], [1.894351, 0.704688, 4.472964], [6.95271, 7.332763, 14.467547], [6.95271, 3.095107, 13.490438], [5.68812, 5.159107, 13.942937], [0.629761, 6.926762, 12.363475], [6.95271, 8.973816, 11.868933], [0.629761, 3.618457, 11.425226], [6.95271, 5.651525, 10.679329], [0.629761, 7.741264, 10.023437], [6.95271, 2.33905, 9.601147], [0.629761, 4.428788, 8.945255], [6.95271, 6.461857, 8.199358], [0.629761, 1.106497, 7.755652], [6.95271, 3.153552, 7.26111], [1.894351, 4.921206, 5.681647], [0.629761, 6.985206, 6.134146], [0.629761, 2.74755, 5.157038], [0.629761, 9.375625, 15.15162], [1.894351, 3.921961, 15.783178], [0.629761, 6.052104, 16.300645], [1.894351, 8.132839, 16.919518], [0.629761, 2.650113, 17.546011], [1.894351, 4.77967, 18.116128], [0.629761, 6.873918, 18.711357], [1.894351, 8.972831, 19.317715], [3.15894, 1.107482, 0.306869], [4.42353, 3.206395, 0.913228], [3.15894, 5.300643, 1.508456], [4.42353, 7.430201, 2.078573], [3.15894, 1.947474, 2.705067], [4.42353, 4.02821, 3.323939], [3.15894, 6.158352, 3.841406], [4.42353, 0.704688, 4.472964], [1.894351, 7.332763, 14.467547], [1.894351, 3.095107, 13.490438], [0.629761, 5.159107, 13.942937], [3.15894, 6.926762, 12.363475], [1.894351, 8.973816, 11.868933], [3.15894, 3.618457, 11.425226], [1.894351, 5.651525, 10.679329], [3.15894, 7.741264, 10.023437], [1.894351, 2.33905, 9.601147], [3.15894, 4.428788, 8.945255], [1.894351, 6.461857, 8.199358], [3.15894, 1.106497, 7.755652], [1.894351, 3.153552, 7.26111], [4.42353, 4.921206, 5.681647], [3.15894, 6.985206, 6.134146], [3.15894, 2.74755, 5.157038], [3.15894, 9.375625, 15.15162], [4.42353, 3.921961, 15.783178], [3.15894, 6.052104, 16.300645], [4.42353, 8.132839, 16.919518], [3.15894, 2.650113, 17.546011], [4.42353, 4.77967, 18.116128], [3.15894, 6.873918, 18.711357], [4.42353, 8.972831, 19.317715], [5.68812, 1.107482, 0.306869], [6.95271, 3.206395, 0.913228], [5.68812, 5.300643, 1.508456], [6.95271, 7.430201, 2.078573], [5.68812, 1.947474, 2.705067], [6.95271, 4.02821, 3.323939], [5.68812, 6.158352, 3.841406], [6.95271, 0.704688, 4.472964], [4.42353, 7.332763, 14.467547], [4.42353, 3.095107, 13.490438], [3.15894, 5.159107, 13.942937], [5.68812, 6.926762, 12.363475], [4.42353, 8.973816, 11.868933], [5.68812, 3.618457, 11.425226], [4.42353, 5.651525, 10.679329], [5.68812, 7.741264, 10.023437], [4.42353, 2.33905, 9.601147], [5.68812, 4.428788, 8.945255], [4.42353, 6.461857, 8.199358], [5.68812, 1.106497, 7.755652], [4.42353, 3.153552, 7.26111], [6.95271, 4.921206, 5.681647], [5.68812, 6.985206, 6.134146], [5.68812, 2.74755, 5.157038]]}, "relaxed_by_dft_angstrom": {"symbols": ["Cu", "Cu", "Cu", "Cu", "Cu", "Cu", "Cu", "Cu", "Cu", "Cu", "Cu", "Cu", "Cu", "Cu", "Cu", "Cu", "Cu", "Cu", "Cu", "Cu", "Cu", "Cu", "Cu", "Cu", "Cu", "Cu", "Cu", "Cu", "Cu", "Cu", "Cu", "Cu", "Cu", "Cu", "Cu", "Cu", "Cu", "Cu", "Cu", "Cu", "Cu", "Cu", "Cu", "Cu", "Cu", "Cu", "Cu", "Cu", "Cu", "Cu", "Cu", "Cu", "Cu", "Cu", "Cu", "Cu", "Cu", "Cu", "Cu", "Cu", "Cu", "Cu", "Cu", "Cu", "Cu", "Cu", "Cu", "Cu", "Cu", "Cu", "Cu", "Cu", "Cu", "Cu", "Cu", "Cu", "Cu", "Cu", "Cu", "Cu", "Cu", "Cu", "Cu", "Cu", "Cu", "Cu", "Cu", "Cu", "Cu", "Cu", "Cu", "Cu", "Cu", "Cu", "Cu", "Cu"], "cell": [[7.587539, 0.0, 0.0], [0.0, 7.587539, 0.0], [0.0, 2.402721, 19.598203]], "positions": [[5.68812, 9.375625, 15.15162], [6.95271, 3.921961, 15.783178], [5.68812, 6.052104, 16.300645], [6.95271, 8.132839, 16.919518], [5.68812, 2.650113, 17.546011], [6.95271, 4.77967, 18.116128], [5.68812, 6.873918, 18.711357], [6.95271, 8.972831, 19.317715], [0.629761, 1.107482, 0.306869], [1.894351, 3.206395, 0.913228], [0.629761, 5.300643, 1.508456], [1.894351, 7.430201, 2.078573], [0.629761, 1.947474, 2.705067], [1.894351, 4.02821, 3.323939], [0.629761, 6.158352, 3.841406], [1.894351, 0.704688, 4.472964], [6.95271, 7.332763, 14.467547], [6.95271, 3.095107, 13.490438], [5.68812, 5.159107, 13.942937], [0.629761, 6.926762, 12.363475], [6.95271, 8.973816, 11.868933], [0.629761, 3.618457, 11.425226], [6.95271, 5.651525, 10.679329], [0.629761, 7.741264, 10.023437], [6.95271, 2.33905, 9.601147], [0.629761, 4.428788, 8.945255], [6.95271, 6.461857, 8.199358], [0.629761, 1.106497, 7.755652], [6.95271, 3.153552, 7.26111], [1.894351, 4.921206, 5.681647], [0.629761, 6.985206, 6.134146], [0.629761, 2.74755, 5.157038], [0.629761, 9.375625, 15.15162], [1.894351, 3.921961, 15.783178], [0.629761, 6.052104, 16.300645], [1.894351, 8.132839, 16.919518], [0.629761, 2.650113, 17.546011], [1.894351, 4.77967, 18.116128], [0.629761, 6.873918, 18.711357], [1.894351, 8.972831, 19.317715], [3.15894, 1.107482, 0.306869], [4.42353, 3.206395, 0.913228], [3.15894, 5.300643, 1.508456], [4.42353, 7.430201, 2.078573], [3.15894, 1.947474, 2.705067], [4.42353, 4.02821, 3.323939], [3.15894, 6.158352, 3.841406], [4.42353, 0.704688, 4.472964], [1.894351, 7.332763, 14.467547], [1.894351, 3.095107, 13.490438], [0.629761, 5.159107, 13.942937], [3.15894, 6.926762, 12.363475], [1.894351, 8.973816, 11.868933], [3.15894, 3.618457, 11.425226], [1.894351, 5.651525, 10.679329], [3.15894, 7.741264, 10.023437], [1.894351, 2.33905, 9.601147], [3.15894, 4.428788, 8.945255], [1.894351, 6.461857, 8.199358], [3.15894, 1.106497, 7.755652], [1.894351, 3.153552, 7.26111], [4.42353, 4.921206, 5.681647], [3.15894, 6.985206, 6.134146], [3.15894, 2.74755, 5.157038], [3.15894, 9.375625, 15.15162], [4.42353, 3.921961, 15.783178], [3.15894, 6.052104, 16.300645], [4.42353, 8.132839, 16.919518], [3.15894, 2.650113, 17.546011], [4.42353, 4.77967, 18.116128], [3.15894, 6.873918, 18.711357], [4.42353, 8.972831, 19.317715], [5.68812, 1.107482, 0.306869], [6.95271, 3.206395, 0.913228], [5.68812, 5.300643, 1.508456], [6.95271, 7.430201, 2.078573], [5.68812, 1.947474, 2.705067], [6.95271, 4.02821, 3.323939], [5.68812, 6.158352, 3.841406], [6.95271, 0.704688, 4.472964], [4.42353, 7.332763, 14.467547], [4.42353, 3.095107, 13.490438], [3.15894, 5.159107, 13.942937], [5.68812, 6.926762, 12.363475], [4.42353, 8.973816, 11.868933], [5.68812, 3.618457, 11.425226], [4.42353, 5.651525, 10.679329], [5.68812, 7.741264, 10.023437], [4.42353, 2.33905, 9.601147], [5.68812, 4.428788, 8.945255], [4.42353, 6.461857, 8.199358], [5.68812, 1.106497, 7.755652], [4.42353, 3.153552, 7.26111], [6.95271, 4.921206, 5.681647], [5.68812, 6.985206, 6.134146], [5.68812, 2.74755, 5.157038]]}}, {"cell": "Σ9(221) tilt boundary with one Fe", "site": "in place of one Cu, 0.1 Å from site 3, with like sites only 2.53 Å apart, 11 neighbours at 2.36–2.94 Å and the next at 3.41, +3.0 µB", "energy_from_the_grain_eV": -0.06, "dft_version": "0.2.0", "k_mesh": [4, 4, 2], "energy_eV": -634446.3910223534, "stress_GPa": [[0.8067, -0.0, -0.0], [-0.0, -0.5895, -0.125], [-0.0, -0.125, -0.3393]], "total_site_moment_bohr_magnetons": 3.15, "start_made_by": "relaxation in the learned potential PET-OMat", "start_angstrom": {"symbols": ["Cu", "Cu", "Cu", "Cu", "Cu", "Cu", "Cu", "Cu", "Cu", "Cu", "Cu", "Cu", "Cu", "Cu", "Cu", "Cu", "Cu", "Cu", "Cu", "Cu", "Cu", "Cu", "Cu", "Cu", "Cu", "Cu", "Cu", "Cu", "Cu", "Cu", "Cu", "Cu", "Cu", "Cu", "Cu", "Cu", "Cu", "Cu", "Cu", "Cu", "Cu", "Cu", "Cu", "Cu", "Cu", "Cu", "Cu", "Cu", "Cu", "Cu", "Cu", "Cu", "Cu", "Cu", "Cu", "Cu", "Cu", "Cu", "Cu", "Cu", "Cu", "Cu", "Cu", "Cu", "Cu", "Cu", "Cu", "Cu", "Cu", "Cu", "Cu", "Cu", "Cu", "Cu", "Cu", "Cu", "Cu", "Cu", "Cu", "Cu", "Cu", "Cu", "Cu", "Cu", "Fe", "Cu", "Cu", "Cu", "Cu", "Cu", "Cu", "Cu", "Cu", "Cu", "Cu", "Cu"], "cell": [[7.587539, 0.0, 0.0], [0.0, 7.587539, 0.0], [0.0, 2.402721, 19.598203]], "positions": [[5.685278, 9.387624, 15.15104], [6.9547, 3.931128, 15.790606], [5.688848, 6.069178, 16.30801], [6.953318, 8.146635, 16.921342], [5.689524, 2.660073, 17.551775], [6.954093, 4.791473, 18.121175], [5.689536, 6.885992, 18.716499], [6.95397, 8.98201, 19.322568], [0.630705, 1.117064, 0.311871], [1.895193, 3.215595, 0.916709], [0.630705, 5.30859, 1.512379], [1.895244, 7.437378, 2.083735], [0.630705, 1.955189, 2.707596], [1.895128, 4.036282, 3.327176], [0.630705, 6.163273, 3.845594], [1.89518, 0.711363, 4.475577], [6.956366, 7.350833, 14.462974], [6.949863, 3.101413, 13.489434], [5.69367, 5.172077, 13.97173], [0.630705, 6.911204, 12.358221], [6.951891, 8.964022, 11.876679], [0.630705, 3.613192, 11.425231], [6.955691, 5.643429, 10.668186], [0.630705, 7.736245, 10.022156], [6.952852, 2.332112, 9.608459], [0.630705, 4.418116, 8.938627], [6.952476, 6.453183, 8.198022], [0.630705, 1.101533, 7.761784], [6.95235, 3.143178, 7.259599], [1.895306, 4.924824, 5.690193], [0.630705, 6.989368, 6.13394], [0.630705, 2.754542, 5.155565], [0.630705, 9.392656, 15.158145], [1.894248, 3.931128, 15.790606], [0.630705, 6.067758, 16.302706], [1.895631, 8.146635, 16.921342], [0.630705, 2.661352, 17.553182], [1.894856, 4.791473, 18.121175], [0.630705, 6.885463, 18.714478], [1.894979, 8.98201, 19.322568], [3.159479, 1.116454, 0.312453], [4.424474, 3.216774, 0.919791], [3.159981, 5.30933, 1.513453], [4.424474, 7.437271, 2.083769], [3.159689, 1.955386, 2.707766], [4.424474, 4.036541, 3.330029], [3.159672, 6.16412, 3.847747], [4.424474, 0.711006, 4.474331], [1.892583, 7.350833, 14.462974], [1.899086, 3.101413, 13.489434], [0.630705, 5.162689, 13.952532], [3.151304, 6.903659, 12.361676], [1.897058, 8.964022, 11.876679], [3.16203, 3.608666, 11.428798], [1.893258, 5.643429, 10.668186], [3.165632, 7.739446, 10.037901], [1.896097, 2.332112, 9.608459], [3.161919, 4.415064, 8.943247], [1.896473, 6.453183, 8.198022], [3.15995, 1.100133, 7.76976], [1.896599, 3.143178, 7.259599], [4.424474, 4.925647, 5.693559], [3.160211, 6.992828, 6.137452], [3.160037, 2.754403, 5.155791], [3.16367, 9.387624, 15.15104], [4.424474, 3.938345, 15.804109], [3.160101, 6.069178, 16.30801], [4.424474, 8.144403, 16.920753], [3.159424, 2.660073, 17.551775], [4.424474, 4.792542, 18.129085], [3.159413, 6.885992, 18.716499], [4.424474, 8.982498, 19.322051], [5.68947, 1.116454, 0.312453], [6.953756, 3.215595, 0.916709], [5.688968, 5.30933, 1.513453], [6.953705, 7.437378, 2.083735], [5.68926, 1.955386, 2.707766], [6.953821, 4.036282, 3.327176], [5.689277, 6.16412, 3.847747], [6.953769, 0.711363, 4.475577], [4.424474, 7.353416, 14.449949], [4.424474, 3.132971, 13.508083], [3.155279, 5.172077, 13.97173], [5.697645, 6.903659, 12.361676], [4.424474, 8.963261, 11.938537], [5.686919, 3.608666, 11.428798], [4.424474, 5.641777, 10.673894], [5.683317, 7.739446, 10.037901], [4.424474, 2.321708, 9.628895], [5.68703, 4.415064, 8.943247], [4.424474, 6.453646, 8.200568], [5.688999, 1.100133, 7.76976], [4.424474, 3.140467, 7.262355], [6.953643, 4.924824, 5.690193], [5.688738, 6.992828, 6.137452], [5.688912, 2.754403, 5.155791]]}, "relaxed_by_dft_angstrom": {"symbols": ["Cu", "Cu", "Cu", "Cu", "Cu", "Cu", "Cu", "Cu", "Cu", "Cu", "Cu", "Cu", "Cu", "Cu", "Cu", "Cu", "Cu", "Cu", "Cu", "Cu", "Cu", "Cu", "Cu", "Cu", "Cu", "Cu", "Cu", "Cu", "Cu", "Cu", "Cu", "Cu", "Cu", "Cu", "Cu", "Cu", "Cu", "Cu", "Cu", "Cu", "Cu", "Cu", "Cu", "Cu", "Cu", "Cu", "Cu", "Cu", "Cu", "Cu", "Cu", "Cu", "Cu", "Cu", "Cu", "Cu", "Cu", "Cu", "Cu", "Cu", "Cu", "Cu", "Cu", "Cu", "Cu", "Cu", "Cu", "Cu", "Cu", "Cu", "Cu", "Cu", "Cu", "Cu", "Cu", "Cu", "Cu", "Cu", "Cu", "Cu", "Cu", "Cu", "Cu", "Cu", "Fe", "Cu", "Cu", "Cu", "Cu", "Cu", "Cu", "Cu", "Cu", "Cu", "Cu", "Cu"], "cell": [[7.587539, 0.0, 0.0], [0.0, 7.587539, 0.0], [0.0, 2.402721, 19.598203]], "positions": [[5.685036, 9.394666, 15.146702], [6.955039, 3.927029, 15.794396], [5.688526, 6.072338, 16.319873], [6.954624, 8.151691, 16.918518], [5.690076, 2.657619, 17.552965], [6.954093, 4.790514, 18.125721], [5.689637, 6.888533, 18.714572], [6.954215, 8.982047, 19.32439], [0.630705, 1.112482, 0.309886], [1.895464, 3.213435, 0.9172], [0.630705, 5.306628, 1.509451], [1.894952, 7.434466, 2.086474], [0.630705, 1.950641, 2.703994], [1.895015, 4.037179, 3.321936], [0.630705, 6.16225, 3.847661], [1.89489, 0.70714, 4.473801], [6.956806, 7.35103, 14.469066], [6.949022, 3.113658, 13.481779], [5.696796, 5.179927, 14.009947], [0.630705, 6.899998, 12.354464], [6.956318, 8.96246, 11.876734], [0.630705, 3.619099, 11.412231], [6.959885, 5.64697, 10.642044], [0.630705, 7.747803, 10.029017], [6.951743, 2.335813, 9.606474], [0.630705, 4.412959, 8.920809], [6.95408, 6.460608, 8.205238], [0.630705, 1.095899, 7.770749], [6.952809, 3.129309, 7.248684], [1.894829, 4.92096, 5.683291], [0.630705, 6.984975, 6.137528], [0.630705, 2.758697, 5.139093], [0.630705, 9.397863, 15.149967], [1.893909, 3.927029, 15.794396], [0.630705, 6.066229, 16.307033], [1.894325, 8.151691, 16.918518], [0.630705, 2.658824, 17.550184], [1.894855, 4.790514, 18.125721], [0.630705, 6.885878, 18.712551], [1.894733, 8.982047, 19.32439], [3.15938, 1.112309, 0.313802], [4.424474, 3.215636, 0.922684], [3.159632, 5.307527, 1.511176], [4.424474, 7.434274, 2.087627], [3.159751, 1.950874, 2.706737], [4.424474, 4.037756, 3.325495], [3.159778, 6.163315, 3.850922], [4.424474, 0.707172, 4.474622], [1.892143, 7.35103, 14.469066], [1.899927, 3.113658, 13.481779], [0.630705, 5.168182, 13.970251], [3.141387, 6.867155, 12.359853], [1.89263, 8.96246, 11.876734], [3.15945, 3.626341, 11.416648], [1.889063, 5.64697, 10.642044], [3.166399, 7.740554, 10.04533], [1.897206, 2.335813, 9.606474], [3.160623, 4.415169, 8.924154], [1.894869, 6.460608, 8.205238], [3.161097, 1.094044, 7.785629], [1.89614, 3.129309, 7.248684], [4.424474, 4.921092, 5.686462], [3.159646, 6.990135, 6.141123], [3.160103, 2.759043, 5.140676], [3.163913, 9.394666, 15.146702], [4.424474, 3.93901, 15.821413], [3.160423, 6.072338, 16.319873], [4.424474, 8.150493, 16.917055], [3.158873, 2.657619, 17.552965], [4.424474, 4.792792, 18.140175], [3.159311, 6.888533, 18.714572], [4.424474, 8.982431, 19.324687], [5.689569, 1.112309, 0.313802], [6.953485, 3.213435, 0.9172], [5.689316, 5.307527, 1.511176], [6.953997, 7.434466, 2.086474], [5.689198, 1.950874, 2.706737], [6.953934, 4.037179, 3.321936], [5.689171, 6.163315, 3.850922], [6.954059, 0.70714, 4.473801], [4.424474, 7.353226, 14.44851], [4.424474, 3.171863, 13.519741], [3.152153, 5.179927, 14.009947], [5.707562, 6.867155, 12.359853], [4.424474, 8.962237, 11.985304], [5.689499, 3.626341, 11.416648], [4.424474, 5.643291, 10.64955], [5.68255, 7.740554, 10.04533], [4.424474, 2.333258, 9.630211], [5.688326, 4.415169, 8.924154], [4.424474, 6.461125, 8.206351], [5.687852, 1.094044, 7.785629], [4.424474, 3.12731, 7.252366], [6.95412, 4.92096, 5.683291], [5.689303, 6.990135, 6.141123], [5.688846, 2.759043, 5.140676]]}}, {"cell": "Σ9(221) tilt boundary with one Fe", "site": "in place of one Cu, 0.0 Å from site 11, with like sites only 2.51 Å apart, 12 neighbours at 2.52–2.57 Å and the next at 3.51, +3.0 µB", "energy_from_the_grain_eV": -0.03, "dft_version": "0.2.0", "k_mesh": [4, 4, 2], "energy_eV": -634446.3614118863, "stress_GPa": [[0.7639, -0.0, -0.0], [-0.0, -0.5453, -0.0832], [-0.0, -0.0832, -0.3407]], "total_site_moment_bohr_magnetons": 3.15, "start_made_by": "relaxation in the learned potential PET-OMat", "start_angstrom": {"symbols": ["Cu", "Cu", "Cu", "Cu", "Cu", "Cu", "Cu", "Cu", "Cu", "Cu", "Cu", "Cu", "Cu", "Cu", "Cu", "Cu", "Cu", "Cu", "Cu", "Cu", "Cu", "Cu", "Cu", "Cu", "Cu", "Cu", "Cu", "Cu", "Cu", "Cu", "Cu", "Cu", "Cu", "Cu", "Fe", "Cu", "Cu", "Cu", "Cu", "Cu", "Cu", "Cu", "Cu", "Cu", "Cu", "Cu", "Cu", "Cu", "Cu", "Cu", "Cu", "Cu", "Cu", "Cu", "Cu", "Cu", "Cu", "Cu", "Cu", "Cu", "Cu", "Cu", "Cu", "Cu", "Cu", "Cu", "Cu", "Cu", "Cu", "Cu", "Cu", "Cu", "Cu", "Cu", "Cu", "Cu", "Cu", "Cu", "Cu", "Cu", "Cu", "Cu", "Cu", "Cu", "Cu", "Cu", "Cu", "Cu", "Cu", "Cu", "Cu", "Cu", "Cu", "Cu", "Cu", "Cu"], "cell": [[7.587539, 0.0, 0.0], [0.0, 7.587539, 0.0], [0.0, 2.402721, 19.598203]], "positions": [[5.687333, 9.376948, 15.158032], [6.954286, 3.92695, 15.785877], [5.69311, 6.054111, 16.306662], [6.953875, 8.13518, 16.92379], [5.688027, 2.655731, 17.551781], [6.954892, 4.783738, 18.118974], [5.690284, 6.877384, 18.716516], [6.954341, 8.976635, 19.322309], [0.630705, 1.110962, 0.312303], [1.895182, 3.209721, 0.917901], [0.630705, 5.303722, 1.514532], [1.895319, 7.432889, 2.083616], [0.630705, 1.950917, 2.710221], [1.895184, 4.031483, 3.329364], [0.630705, 6.162861, 3.847777], [1.895447, 0.708459, 4.477122], [6.954643, 7.334785, 14.474066], [6.954261, 3.093924, 13.495272], [5.688758, 5.161011, 13.944811], [0.630705, 6.934517, 12.369341], [6.9518, 8.97882, 11.869331], [0.630705, 3.623013, 11.429682], [6.9543, 5.657314, 10.686335], [0.630705, 7.746812, 10.027927], [6.953582, 2.344786, 9.603663], [0.630705, 4.435521, 8.950125], [6.953481, 6.467041, 8.20442], [0.630705, 1.112064, 7.759435], [6.953808, 3.160101, 7.265872], [1.895065, 4.926269, 5.686014], [0.630705, 6.990233, 6.139803], [0.630705, 2.750626, 5.162454], [0.630705, 9.378693, 15.15819], [1.894663, 3.92695, 15.785877], [0.630705, 6.054473, 16.298675], [1.895074, 8.13518, 16.92379], [0.630705, 2.654899, 17.549965], [1.894057, 4.783738, 18.118974], [0.630705, 6.87585, 18.712391], [1.894608, 8.976635, 19.322309], [3.160893, 1.109539, 0.313951], [4.424474, 3.209192, 0.918238], [3.159362, 5.303614, 1.513017], [4.424474, 7.431589, 2.087127], [3.159908, 1.95144, 2.710212], [4.424474, 4.032, 3.329984], [3.159438, 6.160937, 3.847001], [4.424474, 0.709019, 4.477497], [1.894305, 7.334785, 14.474066], [1.894687, 3.093924, 13.495272], [0.630705, 5.162542, 13.945334], [3.162051, 6.932369, 12.367261], [1.897148, 8.97882, 11.869331], [3.159561, 3.624919, 11.432628], [1.894649, 5.657314, 10.686335], [3.160052, 7.746225, 10.026468], [1.895366, 2.344786, 9.603663], [3.159228, 4.434347, 8.951816], [1.895468, 6.467041, 8.20442], [3.160121, 1.112296, 7.758925], [1.895141, 3.160101, 7.265872], [4.424474, 4.926094, 5.687829], [3.159903, 6.990231, 6.138551], [3.159981, 2.750967, 5.16351], [3.161616, 9.376948, 15.158032], [4.424474, 3.926279, 15.788458], [3.155839, 6.054111, 16.306662], [4.424474, 8.134834, 16.925956], [3.160922, 2.655731, 17.551781], [4.424474, 4.785536, 18.123793], [3.158665, 6.877384, 18.716516], [4.424474, 8.975193, 19.322804], [5.688056, 1.109539, 0.313951], [6.953767, 3.209721, 0.917901], [5.689587, 5.303614, 1.513017], [6.95363, 7.432889, 2.083616], [5.68904, 1.95144, 2.710212], [6.953764, 4.031483, 3.329364], [5.689511, 6.160937, 3.847001], [6.953502, 0.708459, 4.477122], [4.424474, 7.330076, 14.473736], [4.424474, 3.096607, 13.497003], [3.160191, 5.161011, 13.944811], [5.686897, 6.932369, 12.367261], [4.424474, 8.97768, 11.873824], [5.689387, 3.624919, 11.432628], [4.424474, 5.656545, 10.683915], [5.688896, 7.746225, 10.026468], [4.424474, 2.344593, 9.608579], [5.68972, 4.434347, 8.951816], [4.424474, 6.466124, 8.203745], [5.688827, 1.112296, 7.758925], [4.424474, 3.159707, 7.268047], [6.953884, 4.926269, 5.686014], [5.689046, 6.990231, 6.138551], [5.688968, 2.750967, 5.16351]]}, "relaxed_by_dft_angstrom": {"symbols": ["Cu", "Cu", "Cu", "Cu", "Cu", "Cu", "Cu", "Cu", "Cu", "Cu", "Cu", "Cu", "Cu", "Cu", "Cu", "Cu", "Cu", "Cu", "Cu", "Cu", "Cu", "Cu", "Cu", "Cu", "Cu", "Cu", "Cu", "Cu", "Cu", "Cu", "Cu", "Cu", "Cu", "Cu", "Fe", "Cu", "Cu", "Cu", "Cu", "Cu", "Cu", "Cu", "Cu", "Cu", "Cu", "Cu", "Cu", "Cu", "Cu", "Cu", "Cu", "Cu", "Cu", "Cu", "Cu", "Cu", "Cu", "Cu", "Cu", "Cu", "Cu", "Cu", "Cu", "Cu", "Cu", "Cu", "Cu", "Cu", "Cu", "Cu", "Cu", "Cu", "Cu", "Cu", "Cu", "Cu", "Cu", "Cu", "Cu", "Cu", "Cu", "Cu", "Cu", "Cu", "Cu", "Cu", "Cu", "Cu", "Cu", "Cu", "Cu", "Cu", "Cu", "Cu", "Cu", "Cu"], "cell": [[7.587539, 0.0, 0.0], [0.0, 7.587539, 0.0], [0.0, 2.402721, 19.598203]], "positions": [[5.68521, 9.381947, 15.157082], [6.949346, 3.921641, 15.784953], [5.687417, 6.057186, 16.309958], [6.948711, 8.147019, 16.925171], [5.686062, 2.658739, 17.553593], [6.951396, 4.7785, 18.129698], [5.690217, 6.879, 18.717361], [6.954254, 8.978165, 19.32603], [0.630705, 1.108883, 0.317194], [1.895938, 3.208226, 0.92234], [0.630705, 5.301776, 1.515381], [1.895399, 7.430156, 2.087643], [0.630705, 1.945657, 2.71285], [1.894577, 4.032041, 3.325331], [0.630705, 6.16361, 3.850808], [1.895961, 0.702799, 4.480428], [6.950952, 7.347334, 14.465401], [6.953017, 3.101066, 13.490713], [5.689546, 5.167604, 13.957172], [0.630705, 6.936735, 12.362337], [6.951898, 8.98283, 11.864915], [0.630705, 3.62094, 11.418483], [6.953914, 5.656099, 10.679245], [0.630705, 7.750177, 10.029971], [6.953611, 2.34472, 9.598581], [0.630705, 4.433094, 8.945572], [6.953293, 6.47067, 8.215414], [0.630705, 1.107127, 7.764801], [6.953955, 3.153348, 7.260492], [1.894799, 4.92014, 5.67638], [0.630705, 6.981373, 6.145789], [0.630705, 2.753373, 5.151951], [0.630705, 9.385886, 15.159664], [1.899602, 3.921641, 15.784953], [0.630705, 6.060493, 16.294049], [1.900237, 8.147019, 16.925171], [0.630705, 2.655803, 17.551365], [1.897552, 4.7785, 18.129698], [0.630705, 6.878189, 18.716096], [1.894695, 8.978165, 19.32603], [3.161877, 1.105098, 0.317677], [4.424474, 3.205375, 0.921902], [3.160928, 5.302044, 1.510907], [4.424474, 7.429501, 2.093287], [3.158832, 1.946555, 2.711667], [4.424474, 4.031892, 3.326089], [3.15905, 6.159918, 3.849573], [4.424474, 0.704643, 4.479937], [1.897996, 7.347334, 14.465401], [1.895932, 3.101066, 13.490713], [0.630705, 5.164942, 13.937864], [3.16354, 6.929319, 12.364784], [1.897051, 8.98283, 11.864915], [3.160411, 3.622684, 11.42111], [1.895034, 5.656099, 10.679245], [3.159579, 7.749713, 10.033103], [1.895338, 2.34472, 9.598581], [3.159842, 4.431477, 8.946732], [1.895655, 6.47067, 8.215414], [3.16028, 1.106858, 7.766462], [1.894994, 3.153348, 7.260492], [4.424474, 4.91968, 5.678468], [3.161132, 6.981274, 6.144778], [3.159912, 2.754578, 5.151999], [3.163738, 9.381947, 15.157082], [4.424474, 3.924966, 15.788906], [3.161531, 6.057186, 16.309958], [4.424474, 8.142033, 16.928887], [3.162886, 2.658739, 17.553593], [4.424474, 4.788862, 18.12954], [3.158732, 6.879, 18.717361], [4.424474, 8.97698, 19.325543], [5.687071, 1.105098, 0.317677], [6.95301, 3.208226, 0.92234], [5.688021, 5.302044, 1.510907], [6.953549, 7.430156, 2.087643], [5.690116, 1.946555, 2.711667], [6.954371, 4.032041, 3.325331], [5.689898, 6.159918, 3.849573], [6.952987, 0.702799, 4.480428], [4.424474, 7.329743, 14.477915], [4.424474, 3.107327, 13.493405], [3.159402, 5.167604, 13.957172], [5.685408, 6.929319, 12.364784], [4.424474, 8.980951, 11.874083], [5.688538, 3.622684, 11.42111], [4.424474, 5.655436, 10.677108], [5.68937, 7.749713, 10.033103], [4.424474, 2.342813, 9.605498], [5.689107, 4.431477, 8.946732], [4.424474, 6.471597, 8.218445], [5.688669, 1.106858, 7.766462], [4.424474, 3.151747, 7.262252], [6.95415, 4.92014, 5.67638], [5.687817, 6.981274, 6.144778], [5.689036, 2.754578, 5.151999]]}}, {"cell": "Σ9(221) tilt boundary with one Fe", "site": "in place of one Cu, 0.0 Å from site 7, with like sites only 2.47 Å apart, 11 neighbours at 2.48–2.64 Å and the next at 3.50, +3.0 µB", "energy_from_the_grain_eV": 0.025, "dft_version": "0.2.0", "k_mesh": [4, 4, 2], "energy_eV": -634446.3068142385, "stress_GPa": [[0.7557, -0.0, -0.0], [-0.0, -0.6229, -0.02], [-0.0, -0.02, -0.343]], "total_site_moment_bohr_magnetons": 3.31, "start_made_by": "relaxation in the learned potential PET-OMat", "start_angstrom": {"symbols": ["Cu", "Cu", "Cu", "Cu", "Cu", "Cu", "Cu", "Cu", "Cu", "Cu", "Cu", "Cu", "Cu", "Cu", "Cu", "Cu", "Cu", "Cu", "Cu", "Cu", "Cu", "Cu", "Cu", "Cu", "Cu", "Cu", "Cu", "Cu", "Cu", "Cu", "Cu", "Cu", "Cu", "Cu", "Cu", "Cu", "Cu", "Cu", "Cu", "Cu", "Cu", "Cu", "Cu", "Cu", "Cu", "Cu", "Cu", "Cu", "Cu", "Cu", "Cu", "Cu", "Cu", "Cu", "Cu", "Cu", "Cu", "Fe", "Cu", "Cu", "Cu", "Cu", "Cu", "Cu", "Cu", "Cu", "Cu", "Cu", "Cu", "Cu", "Cu", "Cu", "Cu", "Cu", "Cu", "Cu", "Cu", "Cu", "Cu", "Cu", "Cu", "Cu", "Cu", "Cu", "Cu", "Cu", "Cu", "Cu", "Cu", "Cu", "Cu", "Cu", "Cu", "Cu", "Cu", "Cu"], "cell": [[7.587539, 0.0, 0.0], [0.0, 7.587539, 0.0], [0.0, 2.402721, 19.598203]], "positions": [[5.689891, 9.378082, 15.156122], [6.953654, 3.924207, 15.786125], [5.689043, 6.053941, 16.307833], [6.953654, 8.1362, 16.927995], [5.689259, 2.654134, 17.550334], [6.953654, 4.783176, 18.121257], [5.688754, 6.878277, 18.717037], [6.953654, 8.977621, 19.323243], [0.630742, 1.111997, 0.311426], [1.895528, 3.211886, 0.918143], [0.631713, 5.306425, 1.512725], [1.895869, 7.43561, 2.084623], [0.631065, 1.953442, 2.706827], [1.894919, 4.036008, 3.331455], [0.633516, 6.16318, 3.847588], [1.895466, 0.713285, 4.479025], [6.953654, 7.333817, 14.481625], [6.953654, 3.09798, 13.490382], [5.688894, 5.161989, 13.947704], [0.627875, 6.935378, 12.373893], [6.953654, 8.979705, 11.866306], [0.632724, 3.619622, 11.427564], [6.953654, 5.649335, 10.688536], [0.629841, 7.74035, 10.031417], [6.953654, 2.344605, 9.602661], [0.636617, 4.431959, 8.947517], [6.953654, 6.461689, 8.203065], [0.626294, 1.108559, 7.764853], [6.953654, 3.162427, 7.260591], [1.896402, 4.928869, 5.702745], [0.629483, 6.995106, 6.137364], [0.625983, 2.754491, 5.152982], [0.629878, 9.378082, 15.156122], [1.894828, 3.92493, 15.789247], [0.630726, 6.053941, 16.307833], [1.895054, 8.136264, 16.924507], [0.63051, 2.654134, 17.550334], [1.895496, 4.783578, 18.122544], [0.631015, 6.878277, 18.717037], [1.895676, 8.977554, 19.322403], [3.159884, 1.112508, 0.312489], [4.424241, 3.211886, 0.918143], [3.159884, 5.306255, 1.514964], [4.4239, 7.43561, 2.084623], [3.159884, 1.954621, 2.709818], [4.42485, 4.036008, 3.331455], [3.159884, 6.163433, 3.850891], [4.424303, 0.713285, 4.479025], [1.895431, 7.333077, 14.474772], [1.896142, 3.098097, 13.495977], [0.630875, 5.161989, 13.947704], [3.159884, 6.930019, 12.371882], [1.895569, 8.976512, 11.87498], [3.159884, 3.622321, 11.420512], [1.897497, 5.654364, 10.685463], [3.159884, 7.740734, 10.031488], [1.896347, 2.342175, 9.606187], [3.159884, 4.43103, 8.930709], [1.894417, 6.465019, 8.203849], [3.159884, 1.104597, 7.767955], [1.892157, 3.142267, 7.257734], [4.423367, 4.928869, 5.702745], [3.159884, 6.99449, 6.140531], [3.159884, 2.758203, 5.156818], [3.159884, 9.377909, 15.15625], [4.424941, 3.92493, 15.789247], [3.159884, 6.054816, 16.307959], [4.424715, 8.136264, 16.924507], [3.159884, 2.654011, 17.550724], [4.424273, 4.783578, 18.122544], [3.159884, 6.878797, 18.717309], [4.424093, 8.977554, 19.322403], [5.689027, 1.111997, 0.311426], [6.953654, 3.211524, 0.916533], [5.688055, 5.306425, 1.512725], [6.953654, 7.434037, 2.083906], [5.688704, 1.953442, 2.706827], [6.953654, 4.036268, 3.322595], [5.686252, 6.16318, 3.847588], [6.953654, 0.708615, 4.470491], [4.424338, 7.333077, 14.474772], [4.423627, 3.098097, 13.495977], [3.159884, 5.161417, 13.950734], [5.691894, 6.935378, 12.373893], [4.4242, 8.976512, 11.87498], [5.687045, 3.619622, 11.427564], [4.422272, 5.654364, 10.685463], [5.689928, 7.74035, 10.031417], [4.423422, 2.342175, 9.606187], [5.683152, 4.431959, 8.947517], [4.425352, 6.465019, 8.203849], [5.693475, 1.108559, 7.764853], [4.427612, 3.142267, 7.257734], [6.953654, 4.929872, 5.678806], [5.690286, 6.995106, 6.137364], [5.693786, 2.754491, 5.152982]]}, "relaxed_by_dft_angstrom": {"symbols": ["Cu", "Cu", "Cu", "Cu", "Cu", "Cu", "Cu", "Cu", "Cu", "Cu", "Cu", "Cu", "Cu", "Cu", "Cu", "Cu", "Cu", "Cu", "Cu", "Cu", "Cu", "Cu", "Cu", "Cu", "Cu", "Cu", "Cu", "Cu", "Cu", "Cu", "Cu", "Cu", "Cu", "Cu", "Cu", "Cu", "Cu", "Cu", "Cu", "Cu", "Cu", "Cu", "Cu", "Cu", "Cu", "Cu", "Cu", "Cu", "Cu", "Cu", "Cu", "Cu", "Cu", "Cu", "Cu", "Cu", "Cu", "Fe", "Cu", "Cu", "Cu", "Cu", "Cu", "Cu", "Cu", "Cu", "Cu", "Cu", "Cu", "Cu", "Cu", "Cu", "Cu", "Cu", "Cu", "Cu", "Cu", "Cu", "Cu", "Cu", "Cu", "Cu", "Cu", "Cu", "Cu", "Cu", "Cu", "Cu", "Cu", "Cu", "Cu", "Cu", "Cu", "Cu", "Cu", "Cu"], "cell": [[7.587539, 0.0, 0.0], [0.0, 7.587539, 0.0], [0.0, 2.402721, 19.598203]], "positions": [[5.689685, 9.382846, 15.157214], [6.953654, 3.926181, 15.788091], [5.689126, 6.05421, 16.313243], [6.953654, 8.140956, 16.928342], [5.689109, 2.655077, 17.547902], [6.953654, 4.784413, 18.126429], [5.688971, 6.880051, 18.714834], [6.953654, 8.979785, 19.322994], [0.631343, 1.108918, 0.30969], [1.895192, 3.210774, 0.917872], [0.631038, 5.306278, 1.506879], [1.896558, 7.434117, 2.086765], [0.631228, 1.948615, 2.70425], [1.895036, 4.037871, 3.321998], [0.632681, 6.163741, 3.846275], [1.89601, 0.707272, 4.479646], [6.953654, 7.331606, 14.493738], [6.953654, 3.105307, 13.491871], [5.688881, 5.167521, 13.959799], [0.626943, 6.939644, 12.380764], [6.953654, 8.985125, 11.866753], [0.631358, 3.615642, 11.420073], [6.953654, 5.650508, 10.68983], [0.629408, 7.743916, 10.042743], [6.953654, 2.340939, 9.599726], [0.627901, 4.429878, 8.942877], [6.953654, 6.47057, 8.21665], [0.625108, 1.101228, 7.773297], [6.953654, 3.150959, 7.250121], [1.893733, 4.920351, 5.685922], [0.629854, 6.986997, 6.140312], [0.624987, 2.759661, 5.131845], [0.630084, 9.382846, 15.157214], [1.895082, 3.92557, 15.789999], [0.630643, 6.05421, 16.313243], [1.895196, 8.140548, 16.924568], [0.630659, 2.655077, 17.547902], [1.895089, 4.784637, 18.125148], [0.630798, 6.880051, 18.714834], [1.896117, 8.97956, 19.323073], [3.159884, 1.110964, 0.311607], [4.424576, 3.210774, 0.917872], [3.159884, 5.305252, 1.51017], [4.423211, 7.434117, 2.086765], [3.159884, 1.950378, 2.708114], [4.424733, 4.037871, 3.321998], [3.159884, 6.163189, 3.851456], [4.423759, 0.707272, 4.479646], [1.89533, 7.331235, 14.485332], [1.894012, 3.106502, 13.49647], [0.630888, 5.167521, 13.959799], [3.159884, 6.931843, 12.377247], [1.896186, 8.981124, 11.876059], [3.159884, 3.615812, 11.42583], [1.893114, 5.653309, 10.690668], [3.159884, 7.746592, 10.04292], [1.893395, 2.340129, 9.604279], [3.159884, 4.436499, 8.915066], [1.886894, 6.481741, 8.217097], [3.159884, 1.09862, 7.774599], [1.88499, 3.127382, 7.242623], [4.426036, 4.920351, 5.685922], [3.159884, 6.981631, 6.145922], [3.159884, 2.760163, 5.139982], [3.159884, 9.382717, 15.156409], [4.424686, 3.92557, 15.789999], [3.159884, 6.054665, 16.312554], [4.424573, 8.140548, 16.924568], [3.159884, 2.655366, 17.548679], [4.42468, 4.784637, 18.125148], [3.159884, 6.880254, 18.714468], [4.423652, 8.97956, 19.323073], [5.688426, 1.108918, 0.30969], [6.953654, 3.209777, 0.917467], [5.688731, 5.306278, 1.506879], [6.953654, 7.433411, 2.084495], [5.688541, 1.948615, 2.70425], [6.953654, 4.039068, 3.314728], [5.687088, 6.163741, 3.846275], [6.953654, 0.702942, 4.471329], [4.424439, 7.331235, 14.485332], [4.425757, 3.106502, 13.49647], [3.159884, 5.165846, 13.962136], [5.692826, 6.939644, 12.380764], [4.423583, 8.981124, 11.876059], [5.688411, 3.615642, 11.420073], [4.426654, 5.653309, 10.690668], [5.690361, 7.743916, 10.042743], [4.426374, 2.340129, 9.604279], [5.691867, 4.429878, 8.942877], [4.432875, 6.481741, 8.217097], [5.694661, 1.101228, 7.773297], [4.434779, 3.127382, 7.242623], [6.953654, 4.925066, 5.670074], [5.689915, 6.986997, 6.140312], [5.694782, 2.759661, 5.131845]]}}, {"cell": "clean Σ5(100) twist boundary", "dft_version": "0.2.0", "k_mesh": [4, 4, 2], "energy_eV": -663116.5369925527, "stress_GPa": [[1.9178, -0.0, -0.0], [-0.0, 1.9178, -0.0], [-0.0, -0.0, 0.3681]], "total_site_moment_bohr_magnetons": 0.0, "start_made_by": "relaxation in the learned potential PET-OMat", "start_angstrom": {"symbols": ["Cu", "Cu", "Cu", "Cu", "Cu", "Cu", "Cu", "Cu", "Cu", "Cu", "Cu", "Cu", "Cu", "Cu", "Cu", "Cu", "Cu", "Cu", "Cu", "Cu", "Cu", "Cu", "Cu", "Cu", "Cu", "Cu", "Cu", "Cu", "Cu", "Cu", "Cu", "Cu", "Cu", "Cu", "Cu", "Cu", "Cu", "Cu", "Cu", "Cu", "Cu", "Cu", "Cu", "Cu", "Cu", "Cu", "Cu", "Cu", "Cu", "Cu", "Cu", "Cu", "Cu", "Cu", "Cu", "Cu", "Cu", "Cu", "Cu", "Cu", "Cu", "Cu", "Cu", "Cu", "Cu", "Cu", "Cu", "Cu", "Cu", "Cu", "Cu", "Cu", "Cu", "Cu", "Cu", "Cu", "Cu", "Cu", "Cu", "Cu", "Cu", "Cu", "Cu", "Cu", "Cu", "Cu", "Cu", "Cu", "Cu", "Cu", "Cu", "Cu", "Cu", "Cu", "Cu", "Cu", "Cu", "Cu", "Cu", "Cu"], "cell": [[7.587539, -2.52918, 0.0], [2.52918, 7.587539, 0.0], [0.0, 0.0, 18.470154]], "positions": [[7.261656, 2.404228, 14.941692], [2.287667, 2.34322, 14.941692], [2.275986, 4.945088, 14.718425], [9.851844, 5.017777, 14.941692], [7.407034, -0.10159, 14.941692], [8.618643, 3.662441, 16.676034], [3.520868, 3.698556, 16.676034], [6.051698, 1.131611, 16.676034], [1.011396, 1.151319, 16.74681], [8.616992, 1.171027, 16.676034], [9.851674, 4.936952, 0.010568], [7.326209, -0.10142, 0.010568], [7.342481, 2.404058, 0.010568], [2.287837, 2.424045, 0.010568], [2.275986, 4.945088, 0.010568], [1.011396, 1.151319, 1.74448], [8.616992, 1.171027, 1.815255], [8.618643, 3.662441, 1.815255], [3.520868, 3.698556, 1.815255], [6.051698, 1.131611, 1.815255], [2.287667, 2.34322, 3.549598], [2.275986, 4.945088, 3.772865], [4.793484, 2.488598, 3.549598], [7.407034, -0.10159, 3.549598], [7.261656, 2.404228, 3.549598], [8.144241, 2.110033, 12.784675], [2.581862, 3.225805, 12.784675], [9.557648, 4.135192, 12.784675], [6.524449, 0.192605, 12.784675], [1.011396, 1.151319, 13.007942], [2.275986, 4.945088, 10.979556], [4.32593, 3.430202, 11.050332], [6.320052, 1.936674, 11.050332], [8.348638, 0.365964, 11.050332], [7.81358, 3.930795, 11.050332], [6.58921, 0.144246, 9.245645], [1.011396, 1.151319, 9.245645], [8.07948, 2.158392, 9.245645], [2.533503, 3.161043, 9.245645], [9.606008, 4.199954, 9.245645], [8.348638, 0.365964, 7.440958], [2.755221, 1.401616, 7.440958], [2.275986, 4.945088, 7.511734], [4.32593, 3.430202, 7.440958], [6.320052, 1.936674, 7.440958], [2.581862, 3.225805, 5.706615], [9.557648, 4.135192, 5.706615], [6.524449, 0.192605, 5.706615], [1.011396, 1.151319, 5.483348], [8.144241, 2.110033, 5.706615], [2.203297, -0.124952, 14.941692], [7.346026, 4.872399, 14.941692], [4.805165, -0.113271, 14.718425], [4.793484, 2.488598, 14.941692], [4.877854, 4.956769, 14.941692], [3.560284, 1.133261, 16.676034], [6.050047, -1.359803, 16.676034], [3.522518, 6.18997, 16.676034], [6.069755, 3.680498, 16.74681], [6.087813, 6.229386, 16.676034], [4.793315, 2.407773, 0.010568], [4.797029, 4.956939, 0.010568], [2.284122, -0.125121, 0.010568], [7.346196, 4.953224, 0.010568], [4.805165, -0.113271, 0.010568], [6.069755, 3.680498, 1.74448], [6.087813, 6.229386, 1.815255], [3.560284, 1.133261, 1.815255], [6.050047, -1.359803, 1.815255], [3.522518, 6.18997, 1.815255], [7.346026, 4.872399, 3.549598], [4.805165, -0.113271, 3.772865], [9.851844, 5.017777, 3.549598], [4.877854, 4.956769, 3.549598], [2.203297, -0.124952, 3.549598], [3.085882, -0.419147, 12.784675], [7.640221, 5.754985, 12.784675], [4.499289, 1.606012, 12.784675], [3.995269, 5.250964, 12.784675], [6.069755, 3.680498, 13.007942], [4.805165, -0.113271, 10.979556], [6.85511, -1.628157, 11.050332], [3.790872, 6.995033, 11.050332], [5.819459, 5.424323, 11.050332], [2.755221, 1.401616, 11.050332], [4.060031, 5.202605, 9.245645], [6.069755, 3.680498, 9.245645], [3.021121, -0.370788, 9.245645], [7.591862, 5.690223, 9.245645], [4.547649, 1.670774, 9.245645], [5.819459, 5.424323, 7.440958], [7.81358, 3.930795, 7.440958], [4.805165, -0.113271, 7.511734], [6.85511, -1.628157, 7.440958], [3.790872, 6.995033, 7.440958], [7.640221, 5.754985, 5.706615], [4.499289, 1.606012, 5.706615], [3.995269, 5.250964, 5.706615], [6.069755, 3.680498, 5.483348], [3.085882, -0.419147, 5.706615]]}, "relaxed_by_dft_angstrom": {"symbols": ["Cu", "Cu", "Cu", "Cu", "Cu", "Cu", "Cu", "Cu", "Cu", "Cu", "Cu", "Cu", "Cu", "Cu", "Cu", "Cu", "Cu", "Cu", "Cu", "Cu", "Cu", "Cu", "Cu", "Cu", "Cu", "Cu", "Cu", "Cu", "Cu", "Cu", "Cu", "Cu", "Cu", "Cu", "Cu", "Cu", "Cu", "Cu", "Cu", "Cu", "Cu", "Cu", "Cu", "Cu", "Cu", "Cu", "Cu", "Cu", "Cu", "Cu", "Cu", "Cu", "Cu", "Cu", "Cu", "Cu", "Cu", "Cu", "Cu", "Cu", "Cu", "Cu", "Cu", "Cu", "Cu", "Cu", "Cu", "Cu", "Cu", "Cu", "Cu", "Cu", "Cu", "Cu", "Cu", "Cu", "Cu", "Cu", "Cu", "Cu", "Cu", "Cu", "Cu", "Cu", "Cu", "Cu", "Cu", "Cu", "Cu", "Cu", "Cu", "Cu", "Cu", "Cu", "Cu", "Cu", "Cu", "Cu", "Cu", "Cu"], "cell": [[7.587539, -2.52918, 0.0], [2.52918, 7.587539, 0.0], [0.0, 0.0, 18.470154]], "positions": [[7.261656, 2.404228, 14.941692], [2.287667, 2.34322, 14.941692], [2.275986, 4.945088, 14.718425], [9.851844, 5.017777, 14.941692], [7.407034, -0.10159, 14.941692], [8.618643, 3.662441, 16.676035], [3.520868, 3.698556, 16.676035], [6.051698, 1.131611, 16.676035], [1.011396, 1.151319, 16.74681], [8.616992, 1.171027, 16.676035], [9.851674, 4.936952, 0.010568], [7.326209, -0.10142, 0.010568], [7.342481, 2.404058, 0.010568], [2.287836, 2.424045, 0.010568], [2.275986, 4.945088, 0.010568], [1.011396, 1.151319, 1.744479], [8.616992, 1.171027, 1.815255], [8.618643, 3.662441, 1.815255], [3.520868, 3.698556, 1.815255], [6.051698, 1.131611, 1.815255], [2.287667, 2.34322, 3.549598], [2.275986, 4.945088, 3.772865], [4.793484, 2.488598, 3.549598], [7.407034, -0.10159, 3.549598], [7.261656, 2.404228, 3.549598], [8.144241, 2.110032, 12.784675], [2.581862, 3.225805, 12.784675], [9.557649, 4.135192, 12.784675], [6.524449, 0.192605, 12.784675], [1.011396, 1.151319, 13.007942], [2.275986, 4.945088, 10.979556], [4.32593, 3.430202, 11.050332], [6.320052, 1.936674, 11.050332], [8.348638, 0.365964, 11.050332], [7.81358, 3.930795, 11.050332], [6.58921, 0.144246, 9.245645], [1.011396, 1.151319, 9.245645], [8.07948, 2.158392, 9.245645], [2.533503, 3.161043, 9.245645], [9.606008, 4.199954, 9.245645], [8.348638, 0.365964, 7.440958], [2.755221, 1.401616, 7.440958], [2.275986, 4.945088, 7.511733], [4.32593, 3.430202, 7.440958], [6.320052, 1.936674, 7.440958], [2.581862, 3.225805, 5.706615], [9.557649, 4.135192, 5.706615], [6.524449, 0.192605, 5.706615], [1.011396, 1.151319, 5.483348], [8.144241, 2.110032, 5.706615], [2.203297, -0.124952, 14.941692], [7.346026, 4.872399, 14.941692], [4.805165, -0.113271, 14.718425], [4.793484, 2.488598, 14.941692], [4.877854, 4.956769, 14.941692], [3.560283, 1.133261, 16.676035], [6.050047, -1.359803, 16.676035], [3.522518, 6.18997, 16.676035], [6.069755, 3.680498, 16.74681], [6.087813, 6.229386, 16.676035], [4.793315, 2.407773, 0.010568], [4.797029, 4.956939, 0.010568], [2.284122, -0.125122, 0.010568], [7.346196, 4.953224, 0.010568], [4.805165, -0.113271, 0.010568], [6.069755, 3.680498, 1.744479], [6.087813, 6.229386, 1.815255], [3.560283, 1.133261, 1.815255], [6.050047, -1.359803, 1.815255], [3.522518, 6.18997, 1.815255], [7.346026, 4.872399, 3.549598], [4.805165, -0.113271, 3.772865], [9.851844, 5.017777, 3.549598], [4.877854, 4.956769, 3.549598], [2.203297, -0.124952, 3.549598], [3.085882, -0.419147, 12.784675], [7.640221, 5.754985, 12.784675], [4.499289, 1.606012, 12.784675], [3.995269, 5.250964, 12.784675], [6.069755, 3.680498, 13.007942], [4.805165, -0.113271, 10.979556], [6.85511, -1.628158, 11.050332], [3.790872, 6.995033, 11.050332], [5.819459, 5.424323, 11.050332], [2.755221, 1.401616, 11.050332], [4.060031, 5.202605, 9.245645], [6.069755, 3.680498, 9.245645], [3.02112, -0.370788, 9.245645], [7.591862, 5.690223, 9.245645], [4.547648, 1.670774, 9.245645], [5.819459, 5.424323, 7.440958], [7.81358, 3.930795, 7.440958], [4.805165, -0.113271, 7.511733], [6.85511, -1.628158, 7.440958], [3.790872, 6.995033, 7.440958], [7.640221, 5.754985, 5.706615], [4.499289, 1.606012, 5.706615], [3.995269, 5.250964, 5.706615], [6.069755, 3.680498, 5.483348], [3.085882, -0.419147, 5.706615]]}}, {"cell": "Σ5(100) twist boundary with one Fe", "site": "in place of one Cu, 0.0 Å from site 2, 12 neighbours at 2.61–2.66 Å and the next at 3.52, +3.1 µB", "energy_from_the_grain_eV": -0.138, "dft_version": "0.2.0", "k_mesh": [4, 4, 2], "energy_eV": -660970.6074403088, "stress_GPa": [[1.7741, 0.0, -0.0], [0.0, 1.7741, -0.0], [-0.0, -0.0, 0.1688]], "total_site_moment_bohr_magnetons": 3.24, "start_made_by": "relaxation in the learned potential PET-OMat", "start_angstrom": {"symbols": ["Cu", "Cu", "Cu", "Cu", "Cu", "Cu", "Cu", "Cu", "Cu", "Cu", "Cu", "Cu", "Cu", "Cu", "Cu", "Cu", "Cu", "Cu", "Cu", "Cu", "Cu", "Fe", "Cu", "Cu", "Cu", "Cu", "Cu", "Cu", "Cu", "Cu", "Cu", "Cu", "Cu", "Cu", "Cu", "Cu", "Cu", "Cu", "Cu", "Cu", "Cu", "Cu", "Cu", "Cu", "Cu", "Cu", "Cu", "Cu", "Cu", "Cu", "Cu", "Cu", "Cu", "Cu", "Cu", "Cu", "Cu", "Cu", "Cu", "Cu", "Cu", "Cu", "Cu", "Cu", "Cu", "Cu", "Cu", "Cu", "Cu", "Cu", "Cu", "Cu", "Cu", "Cu", "Cu", "Cu", "Cu", "Cu", "Cu", "Cu", "Cu", "Cu", "Cu", "Cu", "Cu", "Cu", "Cu", "Cu", "Cu", "Cu", "Cu", "Cu", "Cu", "Cu", "Cu", "Cu", "Cu", "Cu", "Cu", "Cu"], "cell": [[7.587539, -2.52918, 0.0], [2.52918, 7.587539, 0.0], [0.0, 0.0, 18.470154]], "positions": [[7.262647, 2.407226, 14.945872], [2.288854, 2.346963, 14.945872], [2.276703, 4.948557, 14.723801], [9.852091, 5.020972, 14.945872], [7.409091, -0.098349, 14.945199], [8.619246, 3.665862, 16.681796], [3.521699, 3.702072, 16.681796], [6.053182, 1.133885, 16.678277], [1.012113, 1.154788, 16.750669], [8.617757, 1.174382, 16.681796], [9.85244, 4.941669, 0.014449], [7.326348, -0.098207, 0.013837], [7.34195, 2.407575, 0.014449], [2.288505, 2.426265, 0.014449], [2.276703, 4.948557, 0.015603], [1.012113, 1.154788, 1.750484], [8.618753, 1.176379, 1.820226], [8.621244, 3.664866, 1.820226], [3.519701, 3.703068, 1.820226], [6.051079, 1.135295, 1.81953], [2.287294, 2.347079, 3.553124], [2.276703, 4.948557, 3.78332], [4.789568, 2.492205, 3.555424], [7.407889, -0.093488, 3.555424], [7.262764, 2.408786, 3.553124], [8.145164, 2.113697, 12.788817], [2.582383, 3.22948, 12.788817], [9.558562, 4.138455, 12.788817], [6.525052, 0.196328, 12.789194], [1.012113, 1.154788, 13.012583], [2.276703, 4.948557, 10.983329], [4.326004, 3.433536, 11.055], [6.320891, 1.941399, 11.055872], [8.34922, 0.370076, 11.055], [7.81494, 3.934399, 11.055], [6.58933, 0.150272, 9.252943], [1.012113, 1.154788, 9.251532], [8.080615, 2.162415, 9.248774], [2.533665, 3.16493, 9.248774], [9.60728, 4.203005, 9.248774], [8.347506, 0.369747, 7.446172], [2.75486, 1.401799, 7.448937], [2.276703, 4.948557, 7.513002], [4.326333, 3.431822, 7.446172], [6.317483, 1.94122, 7.448937], [2.578253, 3.227272, 5.712353], [9.562692, 4.140663, 5.712353], [6.524091, 0.201357, 5.711706], [1.012113, 1.154788, 5.487172], [8.142956, 2.117827, 5.712353], [2.202674, -0.121255, 14.945199], [7.346515, 4.874528, 14.945199], [4.805882, -0.109802, 14.721872], [4.794429, 2.493406, 14.945199], [4.878298, 4.960708, 14.945872], [3.562195, 1.137497, 16.678277], [6.049569, -1.357102, 16.678277], [3.523188, 6.193553, 16.681796], [6.070472, 3.683967, 16.750669], [6.087763, 6.23405, 16.678277], [4.794287, 2.410663, 0.013837], [4.798995, 4.960359, 0.014449], [2.285417, -0.121397, 0.013837], [7.346657, 4.957271, 0.013837], [4.805882, -0.109802, 0.012897], [6.070472, 3.683967, 1.750484], [6.089866, 6.23264, 1.81953], [3.560785, 1.135394, 1.81953], [6.050979, -1.354999, 1.81953], [3.522192, 6.191555, 1.820226], [7.351376, 4.87573, 3.555424], [4.805882, -0.109802, 3.77673], [9.85365, 5.020855, 3.553124], [4.878181, 4.959149, 3.553124], [2.203875, -0.126116, 3.555424], [3.086712, -0.415932, 12.789194], [7.641192, 5.758567, 12.789194], [4.499752, 1.609368, 12.789194], [3.99578, 5.254237, 12.788817], [6.070472, 3.683967, 13.012583], [4.805882, -0.109802, 10.984805], [6.857084, -1.624811, 11.055872], [3.791724, 6.997859, 11.055], [5.820054, 5.426536, 11.055872], [2.754681, 1.405206, 11.055872], [4.06033, 5.20552, 9.248774], [6.070472, 3.683967, 9.251532], [3.022435, -0.369876, 9.252943], [7.595137, 5.694289, 9.252943], [4.545808, 1.673645, 9.252943], [5.823461, 5.426714, 7.448937], [7.814612, 3.936113, 7.446172], [4.805882, -0.109802, 7.517698], [6.856905, -1.621403, 7.448937], [3.793438, 6.998187, 7.446172], [7.646222, 5.759528, 5.711706], [4.494723, 1.608407, 5.711706], [3.997988, 5.250107, 5.712353], [6.070472, 3.683967, 5.487172], [3.087674, -0.420962, 5.711706]]}, "relaxed_by_dft_angstrom": {"symbols": ["Cu", "Cu", "Cu", "Cu", "Cu", "Cu", "Cu", "Cu", "Cu", "Cu", "Cu", "Cu", "Cu", "Cu", "Cu", "Cu", "Cu", "Cu", "Cu", "Cu", "Cu", "Fe", "Cu", "Cu", "Cu", "Cu", "Cu", "Cu", "Cu", "Cu", "Cu", "Cu", "Cu", "Cu", "Cu", "Cu", "Cu", "Cu", "Cu", "Cu", "Cu", "Cu", "Cu", "Cu", "Cu", "Cu", "Cu", "Cu", "Cu", "Cu", "Cu", "Cu", "Cu", "Cu", "Cu", "Cu", "Cu", "Cu", "Cu", "Cu", "Cu", "Cu", "Cu", "Cu", "Cu", "Cu", "Cu", "Cu", "Cu", "Cu", "Cu", "Cu", "Cu", "Cu", "Cu", "Cu", "Cu", "Cu", "Cu", "Cu", "Cu", "Cu", "Cu", "Cu", "Cu", "Cu", "Cu", "Cu", "Cu", "Cu", "Cu", "Cu", "Cu", "Cu", "Cu", "Cu", "Cu", "Cu", "Cu", "Cu"], "cell": [[7.587539, -2.52918, 0.0], [2.52918, 7.587539, 0.0], [0.0, 0.0, 18.470154]], "positions": [[7.264228, 2.407506, 14.945951], [2.288574, 2.348544, 14.945951], [2.276703, 4.948557, 14.723983], [9.85237, 5.019391, 14.945951], [7.406859, -0.099168, 14.943772], [8.617626, 3.66593, 16.678914], [3.523318, 3.702005, 16.678914], [6.052168, 1.134934, 16.675864], [1.012113, 1.154788, 16.750616], [8.617689, 1.172762, 16.678914], [9.850047, 4.942649, 0.009347], [7.324324, -0.09743, 0.008779], [7.34097, 2.405183, 0.009347], [2.290898, 2.425285, 0.009347], [2.276703, 4.948557, 0.008328], [1.012113, 1.154788, 1.743567], [8.617085, 1.171475, 1.808728], [8.616339, 3.666535, 1.808728], [3.524605, 3.7014, 1.808728], [6.048956, 1.138185, 1.816756], [2.288354, 2.34404, 3.554306], [2.276703, 4.948557, 3.799598], [4.788299, 2.491579, 3.552218], [7.407263, -0.092219, 3.552218], [7.259724, 2.407726, 3.554306], [8.14396, 2.114779, 12.78825], [2.581301, 3.228275, 12.78825], [9.559644, 4.139659, 12.78825], [6.525952, 0.196011, 12.78832], [1.012113, 1.154788, 13.011113], [2.276703, 4.948557, 10.98156], [4.325037, 3.435358, 11.055004], [6.318261, 1.941095, 11.057204], [8.351042, 0.371043, 11.055004], [7.815907, 3.932577, 11.055004], [6.589798, 0.15275, 9.255871], [1.012113, 1.154788, 9.253928], [8.078892, 2.16006, 9.251598], [2.53602, 3.163207, 9.251598], [9.604925, 4.204727, 9.251598], [8.347902, 0.368799, 7.452137], [2.75821, 1.397364, 7.454417], [2.276703, 4.948557, 7.521267], [4.327281, 3.432217, 7.452137], [6.313049, 1.93787, 7.454417], [2.574254, 3.21764, 5.725379], [9.56669, 4.150295, 5.725379], [6.526064, 0.196609, 5.711779], [1.012113, 1.154788, 5.492652], [8.133324, 2.121826, 5.725379], [2.204905, -0.120437, 14.943772], [7.345697, 4.87676, 14.943772], [4.805882, -0.109802, 14.723004], [4.795248, 2.491175, 14.943772], [4.876716, 4.960429, 14.945951], [3.561146, 1.136484, 16.675864], [6.050619, -1.356088, 16.675864], [3.523256, 6.195173, 16.678914], [6.070472, 3.683967, 16.750616], [6.088776, 6.233, 16.675864], [4.79351, 2.40864, 0.008779], [4.799975, 4.962752, 0.009347], [2.28744, -0.122174, 0.008779], [7.347434, 4.959295, 0.008779], [4.805882, -0.109802, 0.010993], [6.070472, 3.683967, 1.743567], [6.091989, 6.22975, 1.816756], [3.557895, 1.133271, 1.816756], [6.053869, -1.352875, 1.816756], [3.52386, 6.19646, 1.808728], [7.352646, 4.876356, 3.552218], [4.805882, -0.109802, 3.77439], [9.852591, 5.023895, 3.554306], [4.88122, 4.960208, 3.554306], [2.204501, -0.127385, 3.552218], [3.085813, -0.415616, 12.78832], [7.640876, 5.757667, 12.78832], [4.500069, 1.610267, 12.78832], [3.996985, 5.253155, 12.78825], [6.070472, 3.683967, 13.011113], [4.805882, -0.109802, 10.982381], [6.85678, -1.622181, 11.057204], [3.789902, 6.996892, 11.055004], [5.822683, 5.426839, 11.057204], [2.754985, 1.402577, 11.057204], [4.062053, 5.207875, 9.251598], [6.070472, 3.683967, 9.253928], [3.021967, -0.372354, 9.255871], [7.597614, 5.693821, 9.255871], [4.54333, 1.674113, 9.255871], [5.827896, 5.430065, 7.454417], [7.813664, 3.935717, 7.452137], [4.805882, -0.109802, 7.520308], [6.853554, -1.616968, 7.454417], [3.793043, 6.999135, 7.452137], [7.641473, 5.757555, 5.711779], [4.499471, 1.61038, 5.711779], [4.00762, 5.246109, 5.725379], [6.070472, 3.683967, 5.492652], [3.0857, -0.416213, 5.711779]]}}, {"cell": "Σ5(100) twist boundary with one Fe", "site": "in place of one Cu, 0.0 Å from site 3, with like sites only 2.49 Å apart, 12 neighbours at 2.48–2.64 Å and the next at 3.52, +3.0 µB", "energy_from_the_grain_eV": -0.063, "dft_version": "0.2.0", "k_mesh": [4, 4, 2], "energy_eV": -660970.5325456455, "stress_GPa": [[1.7896, -0.0119, 0.0824], [-0.0119, 1.7377, 0.0011], [0.0824, 0.0011, 0.1802]], "total_site_moment_bohr_magnetons": 3.13, "start_made_by": "relaxation in the learned potential PET-OMat", "start_angstrom": {"symbols": ["Cu", "Cu", "Cu", "Cu", "Cu", "Cu", "Cu", "Cu", "Cu", "Cu", "Cu", "Cu", "Cu", "Cu", "Cu", "Cu", "Cu", "Cu", "Cu", "Cu", "Cu", "Cu", "Cu", "Cu", "Cu", "Cu", "Cu", "Cu", "Cu", "Cu", "Cu", "Cu", "Cu", "Cu", "Cu", "Cu", "Cu", "Cu", "Cu", "Cu", "Cu", "Cu", "Cu", "Cu", "Cu", "Cu", "Cu", "Cu", "Cu", "Cu", "Cu", "Cu", "Cu", "Cu", "Cu", "Fe", "Cu", "Cu", "Cu", "Cu", "Cu", "Cu", "Cu", "Cu", "Cu", "Cu", "Cu", "Cu", "Cu", "Cu", "Cu", "Cu", "Cu", "Cu", "Cu", "Cu", "Cu", "Cu", "Cu", "Cu", "Cu", "Cu", "Cu", "Cu", "Cu", "Cu", "Cu", "Cu", "Cu", "Cu", "Cu", "Cu", "Cu", "Cu", "Cu", "Cu", "Cu", "Cu", "Cu", "Cu"], "cell": [[7.587539, -2.52918, 0.0], [2.52918, 7.587539, 0.0], [0.0, 0.0, 18.470154]], "positions": [[7.256426, 2.407247, 14.945182], [2.278636, 2.349314, 14.944457], [2.276469, 4.950118, 14.724001], [9.849996, 5.02322, 14.945724], [7.40053, -0.097042, 14.947693], [8.61643, 3.666132, 16.679392], [3.519009, 3.699926, 16.681696], [6.04606, 1.134701, 16.680749], [1.009557, 1.157399, 16.750258], [8.616212, 1.176318, 16.680829], [9.849331, 4.941471, 0.015085], [7.323917, -0.097493, 0.015206], [7.340977, 2.407768, 0.016269], [2.286856, 2.425797, 0.01499], [2.274749, 4.949738, 0.015418], [1.00992, 1.155309, 1.749173], [8.614657, 1.176069, 1.821875], [8.618287, 3.665763, 1.820608], [3.519626, 3.703778, 1.820645], [6.051057, 1.13511, 1.821298], [2.287137, 2.349249, 3.55229], [2.273594, 4.947649, 3.779555], [4.791368, 2.493866, 3.554285], [7.406716, -0.099848, 3.554615], [7.257924, 2.407688, 3.557196], [8.150775, 2.108187, 12.792781], [2.58946, 3.227683, 12.786148], [9.56202, 4.138244, 12.789316], [6.529445, 0.192706, 12.786575], [1.013697, 1.155029, 13.011853], [2.279464, 4.948309, 10.98407], [4.331325, 3.43415, 11.0537], [6.325688, 1.940084, 11.055981], [8.353674, 0.368099, 11.054093], [7.818556, 3.932585, 11.055124], [6.592455, 0.14773, 9.250626], [1.014882, 1.154233, 9.249593], [8.082793, 2.161087, 9.250526], [2.536855, 3.164278, 9.24917], [9.609382, 4.203012, 9.250317], [8.350403, 0.369072, 7.44613], [2.757768, 1.404081, 7.44585], [2.278165, 4.948352, 7.51664], [4.327877, 3.433777, 7.445594], [6.322463, 1.940587, 7.445467], [2.581624, 3.226959, 5.712247], [9.559213, 4.139779, 5.711965], [6.526121, 0.196138, 5.711086], [1.013398, 1.154723, 5.488404], [8.146309, 2.113068, 5.711686], [2.207001, -0.121142, 14.947098], [7.342386, 4.875945, 14.945533], [4.79804, -0.10228, 14.72944], [4.783834, 2.487463, 14.946754], [4.876132, 4.956554, 14.946873], [3.551444, 1.136958, 16.681353], [6.044312, -1.356784, 16.6806], [3.520117, 6.195673, 16.68061], [6.067063, 3.679178, 16.750906], [6.083321, 6.232091, 16.680086], [4.790936, 2.410932, 0.014892], [4.79583, 4.959448, 0.015502], [2.282765, -0.122021, 0.015068], [7.343575, 4.955826, 0.015133], [4.803244, -0.108923, 0.013693], [6.070507, 3.686328, 1.752505], [6.088494, 6.233815, 1.820821], [3.560116, 1.138089, 1.818266], [6.050751, -1.358245, 1.822487], [3.521669, 6.193044, 1.822311], [7.350102, 4.876365, 3.557145], [4.805505, -0.108586, 3.77755], [9.856571, 5.01814, 3.555039], [4.879637, 4.962689, 3.554829], [2.206373, -0.118218, 3.553091], [3.090441, -0.415407, 12.788469], [7.645296, 5.758535, 12.78834], [4.507176, 1.609014, 12.785521], [3.9994, 5.255309, 12.788695], [6.074607, 3.686076, 13.010741], [4.808715, -0.110122, 10.983734], [6.858562, -1.626321, 11.052268], [3.795456, 6.99908, 11.05596], [5.823941, 5.42874, 11.053592], [2.75985, 1.405045, 11.053703], [4.062899, 5.206234, 9.251139], [6.073929, 3.683946, 9.250534], [3.02433, -0.36724, 9.249012], [7.595276, 5.693702, 9.24962], [4.55167, 1.674588, 9.249926], [5.821467, 5.426994, 7.446184], [7.816461, 3.933852, 7.445985], [4.807628, -0.109075, 7.516581], [6.85801, -1.624789, 7.445669], [3.793109, 6.997346, 7.445346], [7.641353, 5.759692, 5.713594], [4.500913, 1.609584, 5.711429], [3.994779, 5.252629, 5.710668], [6.071197, 3.6854, 5.488911], [3.086402, -0.416807, 5.7113]]}, "relaxed_by_dft_angstrom": {"symbols": ["Cu", "Cu", "Cu", "Cu", "Cu", "Cu", "Cu", "Cu", "Cu", "Cu", "Cu", "Cu", "Cu", "Cu", "Cu", "Cu", "Cu", "Cu", "Cu", "Cu", "Cu", "Cu", "Cu", "Cu", "Cu", "Cu", "Cu", "Cu", "Cu", "Cu", "Cu", "Cu", "Cu", "Cu", "Cu", "Cu", "Cu", "Cu", "Cu", "Cu", "Cu", "Cu", "Cu", "Cu", "Cu", "Cu", "Cu", "Cu", "Cu", "Cu", "Cu", "Cu", "Cu", "Cu", "Cu", "Fe", "Cu", "Cu", "Cu", "Cu", "Cu", "Cu", "Cu", "Cu", "Cu", "Cu", "Cu", "Cu", "Cu", "Cu", "Cu", "Cu", "Cu", "Cu", "Cu", "Cu", "Cu", "Cu", "Cu", "Cu", "Cu", "Cu", "Cu", "Cu", "Cu", "Cu", "Cu", "Cu", "Cu", "Cu", "Cu", "Cu", "Cu", "Cu", "Cu", "Cu", "Cu", "Cu", "Cu", "Cu"], "cell": [[7.587539, -2.52918, 0.0], [2.52918, 7.587539, 0.0], [0.0, 0.0, 18.470154]], "positions": [[7.261449, 2.406778, 14.943039], [2.268967, 2.35949, 14.939446], [2.276292, 4.955084, 14.722548], [9.843994, 5.022903, 14.944947], [7.395376, -0.097878, 14.947996], [8.6137, 3.666241, 16.681177], [3.520462, 3.707988, 16.680766], [6.054284, 1.135525, 16.682172], [1.002437, 1.157723, 16.753857], [8.618508, 1.177404, 16.682834], [9.845342, 4.942087, 0.017694], [7.324711, -0.094909, 0.019275], [7.340912, 2.405863, 0.0191], [2.285667, 2.430897, 0.022787], [2.274315, 4.950601, 0.018593], [1.0093, 1.155503, 1.750051], [8.614368, 1.176943, 1.827006], [8.615724, 3.665882, 1.821711], [3.521704, 3.704684, 1.824678], [6.050005, 1.136092, 1.823553], [2.286745, 2.350095, 3.555417], [2.273541, 4.94745, 3.780708], [4.792524, 2.490677, 3.556885], [7.404303, -0.09915, 3.555674], [7.259811, 2.409146, 3.558642], [8.151188, 2.109952, 12.788181], [2.593431, 3.228513, 12.781949], [9.565986, 4.139545, 12.786436], [6.531851, 0.192186, 12.783577], [1.014104, 1.157083, 13.008857], [2.280307, 4.948372, 10.978405], [4.332242, 3.437303, 11.049207], [6.324057, 1.939143, 11.052731], [8.356473, 0.368613, 11.051807], [7.821343, 3.93024, 11.050757], [6.594289, 0.149228, 9.24932], [1.015422, 1.154623, 9.248247], [8.081556, 2.157956, 9.249966], [2.539247, 3.163717, 9.247762], [9.608688, 4.204751, 9.249771], [8.35251, 0.368815, 7.445816], [2.758747, 1.403585, 7.446212], [2.277247, 4.948796, 7.51964], [4.327873, 3.436275, 7.446849], [6.320797, 1.939522, 7.446634], [2.583065, 3.227519, 5.713812], [9.559151, 4.140465, 5.712815], [6.526668, 0.195074, 5.712926], [1.012966, 1.155023, 5.48865], [8.144448, 2.11279, 5.713485], [2.196241, -0.126863, 14.935781], [7.340823, 4.874295, 14.94288], [4.802837, -0.113158, 14.718702], [4.789038, 2.493274, 14.936907], [4.872789, 4.95643, 14.944351], [3.551644, 1.131669, 16.67623], [6.040768, -1.357114, 16.682506], [3.51701, 6.200695, 16.682412], [6.067807, 3.675381, 16.753584], [6.080532, 6.218041, 16.681752], [4.791096, 2.41406, 0.022295], [4.795077, 4.96091, 0.019163], [2.278086, -0.127807, 0.022976], [7.344937, 4.953225, 0.018123], [4.806052, -0.115126, 0.020758], [6.071508, 3.687011, 1.754897], [6.088663, 6.230423, 1.824044], [3.557982, 1.136435, 1.822291], [6.053578, -1.358971, 1.826262], [3.518432, 6.192146, 1.827057], [7.349685, 4.878896, 3.559597], [4.804984, -0.109586, 3.778653], [9.8565, 5.016857, 3.556542], [4.877677, 4.961246, 3.558114], [2.206825, -0.119274, 3.554657], [3.091875, -0.411883, 12.782642], [7.646409, 5.754538, 12.783244], [4.5094, 1.60908, 12.780362], [4.00216, 5.257475, 12.784278], [6.076442, 3.686166, 13.003193], [4.810863, -0.111461, 10.977047], [6.859627, -1.623797, 11.050273], [3.794587, 6.999494, 11.052253], [5.826755, 5.430064, 11.050125], [2.761851, 1.404328, 11.048901], [4.064275, 5.209288, 9.249229], [6.074785, 3.68419, 9.249059], [3.023501, -0.368924, 9.24843], [7.598039, 5.690977, 9.247904], [4.549979, 1.675913, 9.248713], [5.822715, 5.428624, 7.446757], [7.817991, 3.93128, 7.447217], [4.807426, -0.109877, 7.520244], [6.857457, -1.622905, 7.446353], [3.791677, 6.998549, 7.445599], [7.640136, 5.757835, 5.716998], [4.502653, 1.610393, 5.714524], [3.995628, 5.254419, 5.713781], [6.071077, 3.685054, 5.493418], [3.085867, -0.414579, 5.712493]]}}, {"cell": "Σ5(100) twist boundary with one Fe", "site": "in place of one Cu, 0.1 Å from site 1, with like sites only 2.35 Å apart, 10 neighbours at 2.35–2.64 Å and the next at 3.06, +3.0 µB", "energy_from_the_grain_eV": -0.06, "dft_version": "0.2.0", "k_mesh": [4, 4, 2], "energy_eV": -660970.5289790729, "stress_GPa": [[1.7782, -0.0229, 0.1143], [-0.0229, 1.7393, -0.0965], [0.1143, -0.0965, 0.1589]], "total_site_moment_bohr_magnetons": 3.05, "start_made_by": "relaxation in the learned potential PET-OMat", "start_angstrom": {"symbols": ["Cu", "Cu", "Cu", "Cu", "Cu", "Cu", "Cu", "Cu", "Cu", "Cu", "Cu", "Cu", "Cu", "Cu", "Cu", "Cu", "Cu", "Cu", "Cu", "Cu", "Cu", "Cu", "Cu", "Cu", "Cu", "Cu", "Cu", "Cu", "Cu", "Cu", "Cu", "Cu", "Cu", "Cu", "Cu", "Cu", "Cu", "Cu", "Cu", "Cu", "Cu", "Cu", "Cu", "Cu", "Cu", "Cu", "Cu", "Cu", "Cu", "Cu", "Cu", "Cu", "Cu", "Fe", "Cu", "Cu", "Cu", "Cu", "Cu", "Cu", "Cu", "Cu", "Cu", "Cu", "Cu", "Cu", "Cu", "Cu", "Cu", "Cu", "Cu", "Cu", "Cu", "Cu", "Cu", "Cu", "Cu", "Cu", "Cu", "Cu", "Cu", "Cu", "Cu", "Cu", "Cu", "Cu", "Cu", "Cu", "Cu", "Cu", "Cu", "Cu", "Cu", "Cu", "Cu", "Cu", "Cu", "Cu", "Cu", "Cu"], "cell": [[7.587539, -2.52918, 0.0], [2.52918, 7.587539, 0.0], [0.0, 0.0, 18.470154]], "positions": [[7.260892, 2.413981, 14.946918], [2.267749, 2.365404, 14.96099], [2.286886, 4.950964, 14.72557], [9.849262, 5.027368, 14.944864], [7.392326, -0.0913, 14.950584], [8.615542, 3.673912, 16.682869], [3.518666, 3.710146, 16.678029], [6.04287, 1.146356, 16.672189], [1.004853, 1.16109, 16.75592], [8.6088, 1.184071, 16.689034], [9.848048, 4.947906, 0.018328], [7.322291, -0.090922, 0.018636], [7.336507, 2.416478, 0.016705], [2.284397, 2.434902, 0.016753], [2.270927, 4.958503, 0.019317], [1.009872, 1.160536, 1.751677], [8.613919, 1.182472, 1.820388], [8.613899, 3.675332, 1.823128], [3.518392, 3.70823, 1.819778], [6.049274, 1.143015, 1.821366], [2.284885, 2.352498, 3.552419], [2.27513, 4.951408, 3.777771], [4.79009, 2.497995, 3.556579], [7.407018, -0.08896, 3.556202], [7.260063, 2.416372, 3.555109], [8.155392, 2.105992, 12.796062], [2.598718, 3.212432, 12.797371], [9.568584, 4.134896, 12.789558], [6.527697, 0.19376, 12.787817], [1.012539, 1.157499, 13.017318], [2.279934, 4.938686, 10.988766], [4.330691, 3.423897, 11.051978], [6.33021, 1.933994, 11.052469], [8.355884, 0.364291, 11.056793], [7.822779, 3.929486, 11.054949], [6.595028, 0.141808, 9.24963], [1.014418, 1.146796, 9.249241], [8.085694, 2.155909, 9.250595], [2.537353, 3.157136, 9.250716], [9.612495, 4.195777, 9.251244], [8.353252, 0.363498, 7.446764], [2.7591, 1.398019, 7.444453], [2.279576, 4.941997, 7.516798], [4.329567, 3.426585, 7.446986], [6.323778, 1.93432, 7.445409], [2.585122, 3.223454, 5.711996], [9.562502, 4.132617, 5.710325], [6.526818, 0.18844, 5.714322], [1.015012, 1.152002, 5.488718], [8.146862, 2.104912, 5.709101], [2.205298, -0.100931, 14.948431], [7.344417, 4.877606, 14.945458], [4.798774, -0.103091, 14.724892], [4.779862, 2.49628, 14.911625], [4.882481, 4.973239, 14.946606], [3.558747, 1.148217, 16.67763], [6.045926, -1.350795, 16.68232], [3.520261, 6.202654, 16.681265], [6.059297, 3.687439, 16.746958], [6.086077, 6.241576, 16.683554], [4.789234, 2.418269, 0.013861], [4.79319, 4.967641, 0.01524], [2.280403, -0.115412, 0.018445], [7.342526, 4.964371, 0.017381], [4.803314, -0.101269, 0.015471], [6.065418, 3.690782, 1.749618], [6.084673, 6.240037, 1.819625], [3.558805, 1.143251, 1.820243], [6.048412, -1.347518, 1.822606], [3.518051, 6.199388, 1.823426], [7.340414, 4.884611, 3.553515], [4.805421, -0.105977, 3.778991], [9.848204, 5.029144, 3.556966], [4.87546, 4.966186, 3.554012], [2.202848, -0.115917, 3.555698], [3.086877, -0.427823, 12.792387], [7.64752, 5.753422, 12.787395], [4.503865, 1.589408, 12.766896], [4.003496, 5.238703, 12.787304], [6.072332, 3.672712, 13.011879], [4.809342, -0.124129, 10.974501], [6.863127, -1.629335, 11.054817], [3.796184, 6.988639, 11.058145], [5.826835, 5.420024, 11.051719], [2.754496, 1.393406, 11.049514], [4.063411, 5.19743, 9.253042], [6.075914, 3.67685, 9.251116], [3.023897, -0.375704, 9.247458], [7.599536, 5.684193, 9.244554], [4.552039, 1.666458, 9.251119], [5.82348, 5.419935, 7.446654], [7.818528, 3.92576, 7.443591], [4.808362, -0.115738, 7.51596], [6.860354, -1.631582, 7.44504], [3.795238, 6.990398, 7.445363], [7.644708, 5.752565, 5.712709], [4.503125, 1.604447, 5.710939], [3.998038, 5.245948, 5.71328], [6.072956, 3.681966, 5.488177], [3.089097, -0.424153, 5.710045]]}, "relaxed_by_dft_angstrom": {"symbols": ["Cu", "Cu", "Cu", "Cu", "Cu", "Cu", "Cu", "Cu", "Cu", "Cu", "Cu", "Cu", "Cu", "Cu", "Cu", "Cu", "Cu", "Cu", "Cu", "Cu", "Cu", "Cu", "Cu", "Cu", "Cu", "Cu", "Cu", "Cu", "Cu", "Cu", "Cu", "Cu", "Cu", "Cu", "Cu", "Cu", "Cu", "Cu", "Cu", "Cu", "Cu", "Cu", "Cu", "Cu", "Cu", "Cu", "Cu", "Cu", "Cu", "Cu", "Cu", "Cu", "Cu", "Fe", "Cu", "Cu", "Cu", "Cu", "Cu", "Cu", "Cu", "Cu", "Cu", "Cu", "Cu", "Cu", "Cu", "Cu", "Cu", "Cu", "Cu", "Cu", "Cu", "Cu", "Cu", "Cu", "Cu", "Cu", "Cu", "Cu", "Cu", "Cu", "Cu", "Cu", "Cu", "Cu", "Cu", "Cu", "Cu", "Cu", "Cu", "Cu", "Cu", "Cu", "Cu", "Cu", "Cu", "Cu", "Cu", "Cu"], "cell": [[7.587539, -2.52918, 0.0], [2.52918, 7.587539, 0.0], [0.0, 0.0, 18.470154]], "positions": [[7.255901, 2.407699, 14.944926], [2.23999, 2.384765, 14.973438], [2.29008, 4.954583, 14.728268], [9.851027, 5.022909, 14.948587], [7.374856, -0.098714, 14.959546], [8.614205, 3.669242, 16.684652], [3.517844, 3.724052, 16.69263], [6.036966, 1.144289, 16.681176], [0.99976, 1.162591, 16.767166], [8.600959, 1.184456, 16.696308], [9.845188, 4.945952, 0.021484], [7.319684, -0.089778, 0.025124], [7.3334, 2.413932, 0.018783], [2.284551, 2.436937, 0.02008], [2.269022, 4.960828, 0.023975], [1.00955, 1.159738, 1.750518], [8.61371, 1.179883, 1.821358], [8.611495, 3.671949, 1.824713], [3.52064, 3.709706, 1.822063], [6.045903, 1.143083, 1.82467], [2.283579, 2.35478, 3.553], [2.275173, 4.950709, 3.7797], [4.78939, 2.49581, 3.55792], [7.405015, -0.092479, 3.556483], [7.261126, 2.413183, 3.555576], [8.16278, 2.10485, 12.794486], [2.605787, 3.196191, 12.798059], [9.571144, 4.135105, 12.789912], [6.540172, 0.190005, 12.786781], [1.013545, 1.15289, 13.016342], [2.279831, 4.934554, 10.982847], [4.332002, 3.423546, 11.044223], [6.338877, 1.931865, 11.045278], [8.362367, 0.361645, 11.055344], [7.82962, 3.930712, 11.050164], [6.599294, 0.143066, 9.247853], [1.015448, 1.144957, 9.246921], [8.087073, 2.153719, 9.246661], [2.539355, 3.153666, 9.247595], [9.612546, 4.19621, 9.248053], [8.355091, 0.363402, 7.444299], [2.760003, 1.395376, 7.444499], [2.279681, 4.942222, 7.51729], [4.328982, 3.426698, 7.447662], [6.322193, 1.933412, 7.446261], [2.585219, 3.222229, 5.713093], [9.563719, 4.13553, 5.711331], [6.527539, 0.189404, 5.714307], [1.014339, 1.152203, 5.489101], [8.145747, 2.106994, 5.710015], [2.206654, -0.080404, 14.954583], [7.349836, 4.872223, 14.947387], [4.794286, -0.109738, 14.730573], [4.750452, 2.529399, 14.871872], [4.894023, 5.008841, 14.935595], [3.551452, 1.15069, 16.685408], [6.045921, -1.355707, 16.689073], [3.523289, 6.208266, 16.682635], [6.054765, 3.690387, 16.753877], [6.088019, 6.241589, 16.688822], [4.785474, 2.417992, 0.018441], [4.794435, 4.973866, 0.022802], [2.279402, -0.117799, 0.023121], [7.344669, 4.962188, 0.020656], [4.801071, -0.103281, 0.021085], [6.065479, 3.688966, 1.750046], [6.086892, 6.237711, 1.823126], [3.555245, 1.142627, 1.822789], [6.049675, -1.349344, 1.824294], [3.517111, 6.200426, 1.82633], [7.341766, 4.882377, 3.555858], [4.805602, -0.107401, 3.777707], [9.84899, 5.024635, 3.555632], [4.875541, 4.96659, 3.556308], [2.204059, -0.115241, 3.556036], [3.082576, -0.433265, 12.796901], [7.652918, 5.75893, 12.790538], [4.521805, 1.575118, 12.733956], [3.999215, 5.225751, 12.779774], [6.092772, 3.69116, 12.982835], [4.81281, -0.132643, 10.965755], [6.866108, -1.628613, 11.052934], [3.794328, 6.983295, 11.056561], [5.829164, 5.422705, 11.04795], [2.754703, 1.384933, 11.044908], [4.063755, 5.198078, 9.249362], [6.077714, 3.677427, 9.247967], [3.022102, -0.380513, 9.245094], [7.602921, 5.681154, 9.241467], [4.551468, 1.665437, 9.251206], [5.824962, 5.420409, 7.44505], [7.819701, 3.924207, 7.441771], [4.808707, -0.115947, 7.519057], [6.85942, -1.629157, 7.445587], [3.793324, 6.99066, 7.444022], [7.643762, 5.75294, 5.713045], [4.503725, 1.604359, 5.712386], [3.998924, 5.24501, 5.715344], [6.071707, 3.681009, 5.489822], [3.087767, -0.423322, 5.710076]]}}], "run_times": ["r²SCAN equation of state in the DFT code (1 atoms): 16 s on 16 vCPUs (Intel Xeon).", "vibrations with the learned potential PET-OMat (108 atoms): 66 s on 16 vCPUs (Intel Xeon).", "search for sites, and vibrations, with the learned potential PET-OMat, 4 runs (88 to 108 atoms): 76 to 217 s each on 16 vCPUs (AMD EPYC, Intel Xeon).", "r²SCAN relaxation, 6 runs (88 to 108 atoms): 35 to 709 s each on 16 vCPUs (AMD EPYC).", "search for the boundary's structure with the learned potential PET-OMat, 3 runs (88 to 100 atoms): 44 to 54 s each on 16 vCPUs (Intel Xeon).", "r²SCAN relaxation, 9 runs (88 to 100 atoms): 476 to 2,345 s each on 60 vCPUs (AMD EPYC)."]}